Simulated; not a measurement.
{"material": "Be on Ga₂AsP(001)", "family": "semiconductors under one contact", "design": {"semiconductor": "Ga2AsP", "face": "(001)", "contact": "Be"}, "name": "Be on Ga₂AsP(001)", "semiconductor": "Ga2AsP", "semiconductor_face": "(001)", "contact": "Be", "contact_structure": "hcp", "contact_space_group": "P6_3/mmc", "spin": "none, so any magnetic order is left out", "terminating_element": null, "segregated_element": null, "method": "Periodic cells of alternating semiconductor and contact, each with two interfaces and its own orientation of the contact, which takes the strain. The learned potential PET-MAD chose each cell's endings and arrangement. Our DFT code then relaxed all but the semiconductor's middle in r²SCAN (PAW, 480 eV). A barrier joins r²SCAN's Fermi level to the bulk's HSE06 band edges through the electrostatic potential in that middle, with spin–orbit coupling in the valence edge. It and the interface energy are means of the cell's two interfaces. The interface energy is against the bulk semiconductor and the strained contact, whose strain energy is the learned potential's, at the chemical potentials given, which are in the middle of any range that is left free, and against the pure element for any added atoms. That with no reservoir has each cell at the potentials that favour it least, of those that the two crystals allow with the difference between the two mixed elements held as given. A relaxation has settled once its forces are under 0.12 eV/Å and the next step promises under 0.03 eV, or once they are under 0.35 eV/Å and two steps have gained under 0.03 eV.", "check_against_measurements": {"summary": "The calculated electron barriers were compared with 84 published values, for cleanly laid metals and a few silicides on 16 semiconductors, and their difference between two semiconductors under one contact was 0.42 eV off (root mean square), or 0.38 eV without two partly finished cases. Diamond, SiC, GaN and ZnO were then set aside, as their barriers had been 0.6 to 1.2 eV off in separate checks of changing the contact, and on the other eleven it was 0.30 eV off, against 0.58 eV for predicting none, with barriers that were 0.16 eV too low on average, and nearly 0.4 eV on ZnS, ZnTe and CdTe. The difference between two contacts on one III–V crystal was worse than predicting none, and so was that between two nitrides or other such compounds on Si or Ge. On Ge, counting a later comparison, six of the seven contacts that were calculated under 0.35 eV measure 0.49 to 0.60. The ordered alloys, InAs, GaSb, AlSb, AlP, BP, BAs, BeTe, CdSe, the polar faces of CdS, compound contacts on any of these but Si and Ge, hole barriers, interface energies and the effect of changing the face are unchecked.", "properties": {"electron barrier": {"bar": "missed, with an error in a change of 0.42 eV, against a bar of 0.40 and 1.50 for predicting no change, once two partly finished cases are counted", "least_change_taken_as_resolved": "0.45 eV"}}, "failed": {"a barrier's change between two contacts on one III–V crystal": "an error in a change of 0.22 eV, against a bar of 0.40 and 0.17 for predicting no change", "a barrier's change between two nitrides or other such compounds on Si or Ge": "an error in a change of 0.36 eV, against a bar of 0.40 and 0.26 for predicting no change"}}, "notes": ["arsenic's chemical potential is against its layers as r²SCAN relaxed them, which lie much further apart than in grey arsenic", "every interface is clean and at 0 K; the search lets the outer 3 to 4 Å of each crystal mix, which for a reactive metal can take up most or all of the contact, as that may be only 11 Å thick", "the search is short and can miss the lowest arrangement, and the barriers have no image lowering or band bending", "the k-mesh is shifted to leave out the zone's centre, so states at a band's very edge aren't sampled; a negative barrier means that the Fermi level lies in the band, and its size is rough", "VASP supplied the band edges' small steps from the k-mesh to the true extrema, and the spin–orbit shift", "the two mixed elements' chemical potentials differ as the energies of formation of GaAs and GaP do, or as nearly as the contact allows", "Ga₂AsP is an ordered crystal, which stands for the alloy with equal parts"], "caution": "Some of these results are doubtful; see the notes after them.", "electron_barrier_eV": 0.93, "hole_barrier_eV": 0.88, "hse06_band_gap_eV": 1.81, "interface_energy_J_per_m2": 1.6, "interface_energy_with_no_reservoir_J_per_m2": 1.8, "values_are": "means over the cells", "cells_without_a_result": 0, "barrier_standard_error_eV": 0.09, "barrier_standard_error_is": "from the difference between a cell's two interfaces", "chemical_potentials_against_the_elements_eV": {"Ga": -0.44, "As": -0.44, "P": -0.59, "Be": 0.0}, "cells": [{"contact_face": "(0001)", "contact_strains_percent": [4.2, 0.2], "area_angstrom2": 92.7, "formula": "As30Be160Ga60P24", "electron_barrier_eV": 0.87, "hole_barrier_eV": 0.93, "interface_energy_J_per_m2": 1.61, "k_mesh": [4, 2, 1], "largest_force_eV_per_angstrom": 0.053, "relaxation_settled": true, "thickest_mixed_layer_angstrom": 0.0, "contact_atoms": 160, "contact_atoms_over_3.6_angstrom_from_the_semiconductors": 120, "structure_from_the_learned_potential": {"lattice_angstrom": [[0.0, 7.861, 0.0], [-11.791, 0.0, 0.0], [2.135, -1.662, 41.796]], "species": ["Be", "Be", "Be", "Be", "Be", "Be", "Be", "Be", "Be", "Be", "Be", "Be", "Be", "Be", "Be", "Be", "Be", "Be", "Be", "Be", "Be", "Be", "Be", "Be", "Be", "Be", "Be", "Be", "Be", "Be", "Be", "Be", "Be", "Be", "Be", "Be", "Be", "Be", "Be", "Be", "Ga", "Ga", "Ga", "Ga", "Ga", "Ga", "As", "As", "As", "As", "As", "As", "Ga", "Ga", "Ga", "Ga", "Ga", "Ga", "P", "P", "P", "P", "P", "P", "Ga", "Ga", "Ga", "Ga", "Ga", "Ga", "As", "As", "As", "As", "As", "As", "Ga", "Ga", "Ga", "Ga", "Ga", "Ga", "P", "P", "P", "P", "P", "P", "Ga", "Ga", "Ga", "Ga", "Ga", "Ga", "As", "As", "As", "As", "As", "As", "Ga", "Ga", "Ga", "Ga", "Ga", "Ga", "P", "P", "P", "P", "P", "P", "Ga", "Ga", "Ga", "Ga", "Ga", "Ga", "As", "As", "As", "As", "As", "As", "Ga", "Ga", "Ga", "Ga", "Ga", "Ga", "P", "P", "P", "P", "P", "P", "Ga", "Ga", "Ga", "Ga", "Ga", "Ga", "As", "As", "As", "As", "As", "As", "Ga", "Ga", "Ga", "Ga", "Ga", "Ga", "Be", "Be", "Be", "Be", "Be", "Be", "Be", "Be", "Be", "Be", "Be", "Be", "Be", "Be", "Be", "Be", "Be", "Be", "Be", "Be", "Be", "Be", "Be", "Be", "Be", "Be", "Be", "Be", "Be", "Be", "Be", "Be", "Be", "Be", "Be", "Be", "Be", "Be", "Be", "Be", "Be", "Be", "Be", "Be", "Be", "Be", "Be", "Be", "Be", "Be", "Be", "Be", "Be", "Be", "Be", "Be", "Be", "Be", "Be", "Be", "Be", "Be", "Be", "Be", "Be", "Be", "Be", "Be", "Be", "Be", "Be", "Be", "Be", "Be", "Be", "Be", "Be", "Be", "Be", "Be", "Be", "Be", "Be", "Be", "Be", "Be", "Be", "Be", "Be", "Be", "Be", "Be", "Be", "Be", "Be", "Be", "Be", "Be", "Be", "Be", "Be", "Be", "Be", "Be", "Be", "Be", "Be", "Be", "Be", "Be", "Be", "Be", "Be", "Be", "Be", "Be", "Be", "Be", "Be", "Be"], "cartesian_positions_angstrom": [[-11.531, 7.578, -15.053], [-11.531, 3.647, -15.053], [-4.458, 7.582, -15.051], [-4.458, 3.651, -15.051], [-7.995, 1.67, -15.043], [-7.995, 5.6, -15.043], [-3.273, 1.672, -15.045], [-3.273, 5.603, -15.045], [-6.805, 3.659, -15.034], [-6.805, 7.59, -15.034], [-5.637, 5.616, -15.035], [-5.636, 1.686, -15.035], [-0.924, 1.673, -15.04], [-0.924, 5.604, -15.04], [-10.351, 1.681, -15.033], [-10.351, 5.612, -15.033], [-2.096, 3.655, -15.037], [-2.096, 7.585, -15.037], [-9.182, 3.658, -15.029], [-9.182, 7.589, -15.029], [-7.994, 2.993, -13.295], [-7.994, 6.924, -13.295], [-3.262, 2.992, -13.283], [-3.262, 6.923, -13.283], [-11.538, 1.047, -13.273], [-11.538, 4.978, -13.272], [-4.451, 4.984, -13.273], [-4.451, 1.053, -13.274], [-0.933, 2.998, -13.262], [-0.933, 6.928, -13.262], [-6.82, 4.977, -13.232], [-6.82, 1.046, -13.232], [-10.351, 6.945, -13.213], [-10.351, 3.014, -13.213], [-9.168, 1.037, -13.204], [-9.168, 4.968, -13.204], [-5.632, 6.957, -13.192], [-5.633, 3.026, -13.192], [-2.106, 1.017, -13.181], [-2.106, 4.948, -13.181], [-4.002, 3.907, -11.235], [-4.002, 7.837, -11.235], [-7.845, 3.979, -11.22], [-7.845, 0.048, -11.22], [-11.745, 3.872, -11.23], [-11.744, 7.803, -11.23], [-3.945, 5.879, -9.773], [-3.945, 1.948, -9.773], [-11.782, 1.922, -9.77], [-11.782, 5.852, -9.771], [-7.858, 2.004, -9.758], [-7.858, 5.935, -9.758], [-1.968, 1.946, -8.308], [-1.968, 5.877, -8.308], [-5.897, 1.977, -8.286], [-5.897, 5.907, -8.286], [-9.827, 1.966, -8.291], [-9.827, 5.897, -8.291], [-9.826, 7.861, -6.961], [-9.826, 3.93, -6.962], [-5.896, 7.869, -6.959], [-5.896, 3.939, -6.959], [-1.966, 7.846, -6.972], [-1.966, 3.915, -6.972], [-7.861, 7.862, -5.61], [-7.861, 3.931, -5.61], [-3.93, 7.862, -5.61], [-3.93, 3.931, -5.61], [0.0, 0.0, -5.61], [0.0, 3.931, -5.61], [-7.861, 1.965, -4.171], [-7.861, 5.896, -4.171], [-3.93, 1.965, -4.171], [-3.93, 5.896, -4.171], [-11.791, 1.965, -4.171], [-11.791, 5.896, -4.171], [-9.826, 1.965, -2.731], [-9.826, 5.896, -2.731], [-5.896, 1.965, -2.731], [-5.896, 5.896, -2.731], [-1.965, 1.965, -2.731], [-1.965, 5.896, -2.731], [-9.826, 7.862, -1.39], [-9.826, 3.931, -1.39], [-5.896, 7.862, -1.39], [-5.896, 3.931, -1.39], [-1.965, 7.862, -1.39], [-1.965, 3.931, -1.39], [-7.861, 7.862, -0.048], [-7.861, 3.931, -0.048], [-3.93, 7.862, -0.048], [-3.93, 3.931, -0.048], [0.0, 0.0, -0.048], [0.0, 3.931, -0.048], [-7.861, 1.965, 1.39], [-7.861, 5.896, 1.39], [-3.93, 1.965, 1.39], [-3.93, 5.896, 1.39], [-11.791, 1.965, 1.39], [-11.791, 5.896, 1.39], [-9.826, 1.965, 2.83], [-9.826, 5.896, 2.83], [-5.896, 1.965, 2.83], [-5.896, 5.896, 2.83], [-1.965, 1.965, 2.83], [-1.965, 5.896, 2.83], [-9.826, 7.862, 4.172], [-9.826, 3.931, 4.172], [-5.896, 7.862, 4.172], [-5.896, 3.931, 4.172], [-1.965, 7.862, 4.172], [-1.965, 3.931, 4.172], [-7.861, 7.862, 5.513], [-7.861, 3.931, 5.513], [-3.93, 7.862, 5.513], [-3.93, 3.931, 5.513], [0.0, 0.0, 5.513], [0.0, 3.931, 5.513], [-7.853, 1.966, 6.954], [-7.852, 5.894, 6.952], [-3.94, 1.966, 6.954], [-3.94, 5.895, 6.954], [-11.791, 1.966, 6.957], [-11.791, 5.895, 6.957], [-9.815, 5.896, 8.377], [-9.816, 1.968, 8.379], [-1.975, 1.968, 8.377], [-1.975, 5.895, 8.376], [-5.897, 1.968, 8.402], [-5.897, 5.895, 8.4], [-9.803, 7.86, 9.728], [-1.987, 7.861, 9.726], [-9.803, 3.932, 9.735], [-1.986, 3.931, 9.734], [-5.898, 7.86, 9.754], [-5.899, 3.931, 9.763], [0.001, 0.006, 11.005], [-11.79, 3.936, 11.017], [-7.854, 0.004, 11.103], [-3.939, 0.003, 11.095], [-3.938, 3.934, 11.107], [-7.856, 3.934, 11.116], [-11.79, 1.964, 12.463], [0.003, 5.906, 12.463], [-7.872, 1.962, 12.583], [-7.872, 5.906, 12.582], [-3.914, 5.906, 12.571], [-3.913, 1.962, 12.571], [-9.91, 1.924, 13.989], [-9.909, 5.914, 13.992], [-1.882, 1.926, 13.983], [-1.882, 5.926, 13.984], [-5.885, 1.922, 14.038], [-5.885, 5.902, 14.04], [-5.86, 0.028, 15.911], [-5.86, 3.96, 15.915], [-1.174, 0.034, 15.91], [-10.544, 0.033, 15.904], [-1.171, 3.965, 15.92], [-10.547, 3.964, 15.913], [0.044, 1.993, 16.007], [0.043, 5.917, 16.008], [-8.21, 3.976, 16.028], [-8.21, 0.046, 16.029], [-3.506, 3.976, 16.019], [-3.507, 0.046, 16.02], [-7.039, 1.999, 16.09], [-7.039, 5.925, 16.092], [-4.684, 1.998, 16.085], [-4.683, 5.924, 16.086], [-2.35, 2.007, 16.125], [-2.349, 5.927, 16.127], [-9.365, 2.006, 16.126], [-9.366, 5.928, 16.129], [0.037, 7.259, 17.788], [0.036, 3.328, 17.79], [-9.404, 7.28, 17.823], [-7.029, 7.264, 17.83], [-2.315, 7.281, 17.821], [-7.029, 3.333, 17.83], [-2.316, 3.351, 17.824], [-4.69, 7.263, 17.827], [-9.404, 3.349, 17.826], [-4.69, 3.333, 17.828], [-10.581, 1.363, 17.833], [-10.582, 5.294, 17.835], [-1.136, 1.363, 17.831], [-1.135, 5.294, 17.833], [-5.86, 1.357, 17.852], [-5.859, 5.287, 17.853], [-8.209, 1.365, 17.857], [-8.209, 5.295, 17.859], [-3.511, 1.365, 17.854], [-3.511, 5.296, 17.855], [-4.68, 5.923, 19.633], [-4.68, 1.992, 19.632], [-5.858, 0.027, 19.618], [-7.036, 5.923, 19.634], [-5.858, 3.957, 19.619], [-7.036, 1.992, 19.634], [-8.218, 0.024, 19.625], [-9.398, 5.925, 19.627], [-8.218, 3.955, 19.626], [-9.398, 1.994, 19.626], [-10.576, 0.028, 19.606], [0.038, 5.925, 19.615], [-10.576, 3.959, 19.608], [0.037, 1.994, 19.614], [-1.141, 0.028, 19.605], [-2.319, 5.925, 19.625], [-1.141, 3.959, 19.607], [-2.319, 1.994, 19.625], [-3.498, 0.024, 19.622], [-3.498, 3.955, 19.624], [-5.859, 5.294, 21.41], [-5.859, 1.363, 21.409], [-7.037, 7.261, 21.407], [-8.219, 5.297, 21.41], [-7.037, 3.33, 21.407], [-8.219, 1.367, 21.409], [-9.398, 7.26, 21.402], [-10.575, 5.295, 21.402], [-9.398, 3.329, 21.402], [-10.575, 1.364, 21.401], [0.037, 7.262, 21.395], [-1.143, 5.295, 21.401], [0.037, 3.331, 21.396], [-1.143, 1.364, 21.4], [-2.319, 7.26, 21.401], [-3.498, 5.298, 21.409], [-2.32, 3.329, 21.402], [-3.498, 1.367, 21.409], [-4.68, 7.262, 21.406], [-4.68, 3.331, 21.406], [-4.679, 5.92, 23.188], [-4.679, 1.989, 23.188], [-5.858, 0.024, 23.187], [-7.036, 5.92, 23.19], [-5.858, 3.955, 23.188], [-7.036, 1.989, 23.189], [-8.217, 0.023, 23.188], [-9.396, 5.92, 23.183], [-8.217, 3.953, 23.188], [-9.396, 1.989, 23.183], [-10.574, 0.023, 23.182], [0.038, 5.919, 23.182], [-10.574, 3.954, 23.183], [0.038, 1.988, 23.182], [-1.141, 0.023, 23.181], [-2.319, 5.92, 23.184], [-1.141, 3.954, 23.182], [-2.319, 1.99, 23.183], [-3.499, 0.023, 23.188], [-3.499, 3.954, 23.188], [-5.859, 5.294, 24.971], [-5.859, 1.363, 24.971], [-7.038, 7.257, 24.972], [-8.217, 5.293, 24.971], [-7.038, 3.326, 24.972], [-8.218, 1.362, 24.971], [-9.397, 7.255, 24.965], [-10.575, 5.291, 24.964], [-9.397, 3.324, 24.966], [-10.575, 1.36, 24.964], [0.037, 7.255, 24.967], [-1.143, 5.292, 24.963], [0.037, 3.324, 24.967], [-1.143, 1.361, 24.963], [-2.322, 7.256, 24.964], [-3.501, 5.294, 24.972], [-2.322, 3.325, 24.964], [-3.501, 1.364, 24.972], [-4.681, 7.258, 24.97], [-4.681, 3.327, 24.97]]}, "structure_relaxed_in_r2scan": {"lattice_angstrom": [[0.0, 7.861, 0.0], [-11.791, 0.0, 0.0], [2.138, -1.644, 41.829]], "species": ["Be", "Be", "Be", "Be", "Be", "Be", "Be", "Be", "Be", "Be", "Be", "Be", "Be", "Be", "Be", "Be", "Be", "Be", "Be", "Be", "Be", "Be", "Be", "Be", "Be", "Be", "Be", "Be", "Be", "Be", "Be", "Be", "Be", "Be", "Be", "Be", "Be", "Be", "Be", "Be", "Ga", "Ga", "Ga", "Ga", "Ga", "Ga", "As", "As", "As", "As", "As", "As", "Ga", "Ga", "Ga", "Ga", "Ga", "Ga", "P", "P", "P", "P", "P", "P", "Ga", "Ga", "Ga", "Ga", "Ga", "Ga", "As", "As", "As", "As", "As", "As", "Ga", "Ga", "Ga", "Ga", "Ga", "Ga", "P", "P", "P", "P", "P", "P", "Ga", "Ga", "Ga", "Ga", "Ga", "Ga", "As", "As", "As", "As", "As", "As", "Ga", "Ga", "Ga", "Ga", "Ga", "Ga", "P", "P", "P", "P", "P", "P", "Ga", "Ga", "Ga", "Ga", "Ga", "Ga", "As", "As", "As", "As", "As", "As", "Ga", "Ga", "Ga", "Ga", "Ga", "Ga", "P", "P", "P", "P", "P", "P", "Ga", "Ga", "Ga", "Ga", "Ga", "Ga", "As", "As", "As", "As", "As", "As", "Ga", "Ga", "Ga", "Ga", "Ga", "Ga", "Be", "Be", "Be", "Be", "Be", "Be", "Be", "Be", "Be", "Be", "Be", "Be", "Be", "Be", "Be", "Be", "Be", "Be", "Be", "Be", "Be", "Be", "Be", "Be", "Be", "Be", "Be", "Be", "Be", "Be", "Be", "Be", "Be", "Be", "Be", "Be", "Be", "Be", "Be", "Be", "Be", "Be", "Be", "Be", "Be", "Be", "Be", "Be", "Be", "Be", "Be", "Be", "Be", "Be", "Be", "Be", "Be", "Be", "Be", "Be", "Be", "Be", "Be", "Be", "Be", "Be", "Be", "Be", "Be", "Be", "Be", "Be", "Be", "Be", "Be", "Be", "Be", "Be", "Be", "Be", "Be", "Be", "Be", "Be", "Be", "Be", "Be", "Be", "Be", "Be", "Be", "Be", "Be", "Be", "Be", "Be", "Be", "Be", "Be", "Be", "Be", "Be", "Be", "Be", "Be", "Be", "Be", "Be", "Be", "Be", "Be", "Be", "Be", "Be", "Be", "Be", "Be", "Be", "Be", "Be"], "cartesian_positions_angstrom": [[-11.531, 7.569, -15.06], [-11.531, 3.638, -15.06], [-4.463, 7.572, -15.059], [-4.463, 3.641, -15.059], [-7.996, 1.657, -15.063], [-7.996, 5.587, -15.063], [-3.275, 1.663, -15.065], [-3.275, 5.593, -15.064], [-6.808, 3.647, -15.048], [-6.808, 7.578, -15.048], [-5.639, 5.606, -15.058], [-5.639, 1.676, -15.058], [-0.927, 1.667, -15.06], [-0.927, 5.597, -15.06], [-10.35, 1.673, -15.055], [-10.35, 5.603, -15.055], [-2.098, 3.653, -15.042], [-2.098, 7.584, -15.042], [-9.182, 3.65, -15.043], [-9.182, 7.58, -15.043], [-7.998, 2.985, -13.309], [-7.998, 6.916, -13.309], [-3.264, 2.985, -13.291], [-3.264, 6.916, -13.291], [-11.534, 1.055, -13.294], [-11.534, 4.986, -13.294], [-4.461, 4.985, -13.288], [-4.461, 1.054, -13.288], [-0.937, 2.989, -13.267], [-0.937, 6.92, -13.267], [-6.814, 4.975, -13.244], [-6.814, 1.044, -13.244], [-10.347, 6.93, -13.22], [-10.347, 2.999, -13.22], [-9.172, 1.038, -13.218], [-9.172, 4.968, -13.218], [-5.638, 6.934, -13.207], [-5.638, 3.003, -13.207], [-2.104, 1.026, -13.188], [-2.104, 4.957, -13.188], [-3.931, 3.928, -11.238], [-3.931, 7.859, -11.238], [-7.874, 3.988, -11.231], [-7.874, 0.057, -11.231], [-11.775, 3.895, -11.235], [-11.775, 7.825, -11.235], [-3.931, 5.894, -9.754], [-3.931, 1.963, -9.754], [-11.788, 1.937, -9.753], [-11.788, 5.868, -9.753], [-7.863, 2.009, -9.748], [-7.863, 5.94, -9.748], [-1.966, 1.954, -8.291], [-1.966, 5.885, -8.291], [-5.895, 1.979, -8.289], [-5.895, 5.909, -8.289], [-9.826, 1.97, -8.286], [-9.826, 5.9, -8.286], [-9.826, 7.865, -6.949], [-9.826, 3.934, -6.949], [-5.896, 7.872, -6.951], [-5.896, 3.942, -6.951], [-1.965, 7.852, -6.952], [-1.965, 3.921, -6.952], [-7.861, 7.862, -5.61], [-7.861, 3.931, -5.61], [-3.93, 7.862, -5.61], [-3.93, 3.931, -5.61], [0.0, 0.0, -5.61], [0.0, 3.931, -5.61], [-7.861, 1.965, -4.171], [-7.861, 5.896, -4.171], [-3.93, 1.965, -4.171], [-3.93, 5.896, -4.171], [-11.791, 1.965, -4.171], [-11.791, 5.896, -4.171], [-9.826, 1.965, -2.731], [-9.826, 5.896, -2.731], [-5.896, 1.965, -2.731], [-5.896, 5.896, -2.731], [-1.965, 1.965, -2.731], [-1.965, 5.896, -2.731], [-9.826, 7.862, -1.39], [-9.826, 3.931, -1.39], [-5.896, 7.862, -1.39], [-5.896, 3.931, -1.39], [-1.965, 7.862, -1.39], [-1.965, 3.931, -1.39], [-7.861, 7.862, -0.048], [-7.861, 3.931, -0.048], [-3.93, 7.862, -0.048], [-3.93, 3.931, -0.048], [0.0, 0.0, -0.048], [0.0, 3.931, -0.048], [-7.861, 1.965, 1.39], [-7.861, 5.896, 1.39], [-3.93, 1.965, 1.39], [-3.93, 5.896, 1.39], [-11.791, 1.965, 1.39], [-11.791, 5.896, 1.39], [-9.826, 1.965, 2.83], [-9.826, 5.896, 2.83], [-5.896, 1.965, 2.83], [-5.896, 5.896, 2.83], [-1.965, 1.965, 2.83], [-1.965, 5.896, 2.83], [-9.826, 7.862, 4.172], [-9.826, 3.931, 4.172], [-5.896, 7.862, 4.172], [-5.896, 3.931, 4.172], [-1.965, 7.862, 4.172], [-1.965, 3.931, 4.172], [-7.861, 7.862, 5.513], [-7.861, 3.931, 5.513], [-3.93, 7.862, 5.513], [-3.93, 3.931, 5.513], [0.0, 0.0, 5.513], [0.0, 3.931, 5.513], [-7.855, 1.966, 6.948], [-7.855, 5.896, 6.948], [-3.936, 1.966, 6.949], [-3.936, 5.896, 6.949], [-11.791, 1.966, 6.953], [-11.79, 5.896, 6.953], [-9.818, 5.897, 8.386], [-9.819, 1.966, 8.386], [-1.972, 1.966, 8.385], [-1.972, 5.897, 8.385], [-5.896, 1.966, 8.4], [-5.896, 5.896, 8.4], [-9.812, 7.863, 9.725], [-1.976, 7.863, 9.723], [-9.813, 3.932, 9.725], [-1.975, 3.932, 9.724], [-5.897, 7.862, 9.74], [-5.897, 3.931, 9.741], [0.001, 0.001, 11.037], [-11.789, 3.934, 11.038], [-7.857, -0.001, 11.094], [-3.934, -0.001, 11.088], [-3.934, 3.931, 11.088], [-7.858, 3.931, 11.095], [-11.788, 1.968, 12.487], [0.0, 5.899, 12.488], [-7.864, 1.965, 12.561], [-7.865, 5.896, 12.562], [-3.924, 5.895, 12.554], [-3.925, 1.966, 12.552], [-9.878, 1.962, 14.009], [-9.882, 5.915, 14.007], [-1.913, 1.974, 13.994], [-1.914, 5.909, 14.001], [-5.888, 1.978, 14.048], [-5.889, 5.912, 14.047], [-5.86, 0.01, 15.896], [-5.86, 3.942, 15.896], [-1.169, 0.016, 15.918], [-10.546, 0.017, 15.91], [-1.168, 3.95, 15.917], [-10.545, 3.946, 15.911], [0.04, 1.979, 16.021], [0.042, 5.908, 16.02], [-8.211, 3.962, 16.015], [-8.21, 0.031, 16.014], [-3.506, 3.962, 16.009], [-3.504, 0.028, 16.008], [-7.05, 1.982, 16.092], [-7.05, 5.912, 16.091], [-4.67, 1.983, 16.084], [-4.671, 5.912, 16.084], [-2.349, 1.988, 16.132], [-2.349, 5.918, 16.141], [-9.363, 1.988, 16.14], [-9.363, 5.917, 16.138], [0.037, 7.258, 17.786], [0.041, 3.328, 17.788], [-9.403, 7.274, 17.824], [-7.025, 7.26, 17.819], [-2.315, 7.271, 17.825], [-7.026, 3.329, 17.819], [-2.314, 3.342, 17.822], [-4.688, 7.259, 17.815], [-9.402, 3.344, 17.825], [-4.692, 3.329, 17.816], [-10.585, 1.36, 17.831], [-10.583, 5.29, 17.832], [-1.132, 1.36, 17.829], [-1.13, 5.287, 17.83], [-5.857, 1.359, 17.844], [-5.859, 5.289, 17.846], [-8.204, 1.358, 17.86], [-8.204, 5.289, 17.86], [-3.511, 1.358, 17.855], [-3.513, 5.286, 17.856], [-4.676, 5.929, 19.626], [-4.676, 1.998, 19.626], [-5.856, 0.025, 19.608], [-7.039, 5.928, 19.628], [-5.857, 3.955, 19.608], [-7.039, 1.997, 19.628], [-8.213, 0.028, 19.619], [-9.394, 5.924, 19.618], [-8.213, 3.959, 19.619], [-9.394, 1.993, 19.618], [-10.582, 0.028, 19.603], [0.037, 5.933, 19.614], [-10.581, 3.958, 19.604], [0.038, 2.002, 19.614], [-1.135, 0.027, 19.603], [-2.321, 5.922, 19.616], [-1.135, 3.957, 19.602], [-2.321, 1.993, 19.617], [-3.502, 0.028, 19.617], [-3.502, 3.957, 19.617], [-5.858, 5.293, 21.409], [-5.858, 1.362, 21.409], [-7.038, 7.256, 21.407], [-8.216, 5.292, 21.412], [-7.038, 3.325, 21.407], [-8.216, 1.36, 21.412], [-9.396, 7.257, 21.401], [-10.575, 5.292, 21.403], [-9.395, 3.326, 21.402], [-10.575, 1.361, 21.403], [0.038, 7.256, 21.401], [-1.139, 5.291, 21.403], [0.038, 3.326, 21.401], [-1.14, 1.36, 21.402], [-2.32, 7.257, 21.4], [-3.5, 5.291, 21.411], [-2.32, 3.326, 21.4], [-3.5, 1.36, 21.41], [-4.677, 7.255, 21.407], [-4.677, 3.325, 21.406], [-4.679, 5.925, 23.2], [-4.679, 1.994, 23.2], [-5.858, 0.026, 23.193], [-7.037, 5.925, 23.202], [-5.858, 3.957, 23.193], [-7.037, 1.994, 23.202], [-8.217, 0.027, 23.197], [-9.396, 5.925, 23.195], [-8.217, 3.958, 23.197], [-9.396, 1.994, 23.195], [-10.574, 0.027, 23.19], [0.038, 5.925, 23.196], [-10.574, 3.958, 23.191], [0.038, 1.994, 23.196], [-1.142, 0.027, 23.19], [-2.32, 5.925, 23.194], [-1.142, 3.958, 23.19], [-2.32, 1.994, 23.194], [-3.499, 0.026, 23.195], [-3.499, 3.957, 23.195], [-5.858, 5.288, 24.989], [-5.858, 1.358, 24.989], [-7.038, 7.253, 24.988], [-8.215, 5.288, 24.99], [-7.038, 3.322, 24.988], [-8.215, 1.357, 24.99], [-9.396, 7.257, 24.982], [-10.576, 5.288, 24.986], [-9.396, 3.326, 24.982], [-10.576, 1.357, 24.986], [0.038, 7.252, 24.986], [-1.139, 5.288, 24.985], [0.038, 3.322, 24.986], [-1.14, 1.357, 24.984], [-2.32, 7.257, 24.981], [-3.5, 5.288, 24.989], [-2.32, 3.326, 24.981], [-3.5, 1.358, 24.989], [-4.678, 7.254, 24.986], [-4.678, 3.323, 24.986]]}}, {"contact_face": "(10-10)", "contact_strains_percent": [5.1, -0.7], "area_angstrom2": 92.7, "formula": "As30Be141Ga51P24", "electron_barrier_eV": 1.05, "hole_barrier_eV": 0.76, "interface_energy_J_per_m2": 1.6, "rough_electron_barriers_at_the_semiconductors_upper_and_lower_faces_from_the_field_in_its_middle_eV": [0.72, 1.38], "k_mesh": [4, 2, 1], "largest_force_eV_per_angstrom": 0.045, "relaxation_settled": true, "thickest_mixed_layer_angstrom": 0.0, "contact_atoms": 141, "contact_atoms_over_3.6_angstrom_from_the_semiconductors": 105, "structure_from_the_learned_potential": {"lattice_angstrom": [[7.861, 0.0, 0.0], [0.0, 11.792, 0.0], [-0.831, -3.312, 38.035]], "species": ["Be", "Be", "Be", "Be", "Be", "Be", "Be", "Be", "Be", "Be", "Be", "Be", "Be", "Be", "Be", "Be", "Be", "Be", "Be", "Be", "Be", "Be", "Be", "Be", "Be", "Be", "Be", "Be", "Be", "Be", "Be", "Be", "Be", "Be", "Be", "Be", "Be", "Be", "Be", "Be", "Be", "Be", "Be", "Be", "Be", "Ga", "Ga", "Ga", "As", "As", "As", "As", "As", "As", "Ga", "Ga", "Ga", "Ga", "Ga", "Ga", "P", "P", "P", "P", "P", "P", "Ga", "Ga", "Ga", "Ga", "Ga", "Ga", "As", "As", "As", "As", "As", "As", "Ga", "Ga", "Ga", "Ga", "Ga", "Ga", "P", "P", "P", "P", "P", "P", "Ga", "Ga", "Ga", "Ga", "Ga", "Ga", "As", "As", "As", "As", "As", "As", "Ga", "Ga", "Ga", "Ga", "Ga", "Ga", "P", "P", "P", "P", "P", "P", "Ga", "Ga", "Ga", "Ga", "Ga", "Ga", "As", "As", "As", "As", "As", "As", "Ga", "Ga", "Ga", "Ga", "Ga", "Ga", "P", "P", "P", "P", "P", "P", "Ga", "Ga", "Ga", "Ga", "Ga", "Ga", "As", "As", "As", "As", "As", "As", "Be", "Be", "Be", "Be", "Be", "Be", "Be", "Be", "Be", "Be", "Be", "Be", "Be", "Be", "Be", "Be", "Be", "Be", "Be", "Be", "Be", "Be", "Be", "Be", "Be", "Be", "Be", "Be", "Be", "Be", "Be", "Be", "Be", "Be", "Be", "Be", "Be", "Be", "Be", "Be", "Be", "Be", "Be", "Be", "Be", "Be", "Be", "Be", "Be", "Be", "Be", "Be", "Be", "Be", "Be", "Be", "Be", "Be", "Be", "Be", "Be", "Be", "Be", "Be", "Be", "Be", "Be", "Be", "Be", "Be", "Be", "Be", "Be", "Be", "Be", "Be", "Be", "Be", "Be", "Be", "Be", "Be", "Be", "Be", "Be", "Be", "Be", "Be", "Be", "Be", "Be", "Be", "Be", "Be", "Be", "Be"], "cartesian_positions_angstrom": [[0.118, 9.33, -14.916], [3.715, 10.407, -14.883], [4.413, 8.235, -14.896], [0.853, 7.157, -14.895], [7.277, 11.499, -14.855], [6.56, 1.865, -14.825], [5.14, 6.074, -14.865], [2.986, 0.776, -14.834], [1.578, 5.019, -14.846], [2.275, 2.916, -14.812], [5.854, 3.968, -14.808], [1.565, 10.924, -14.283], [6.531, 7.723, -14.297], [2.272, 8.792, -14.286], [5.164, 0.215, -14.247], [5.848, 9.859, -14.217], [2.979, 6.646, -14.193], [0.857, 1.297, -14.158], [7.282, 5.597, -14.136], [4.419, 2.346, -14.089], [0.132, 3.453, -14.071], [3.708, 4.498, -14.072], [0.441, 8.261, -13.055], [3.382, 11.467, -12.97], [4.814, 7.159, -12.964], [6.887, 0.781, -12.924], [7.658, 10.432, -12.946], [4.035, 9.294, -12.944], [1.234, 6.077, -12.915], [2.613, 1.845, -12.848], [5.507, 5.019, -12.826], [6.2, 2.917, -12.805], [1.926, 3.968, -12.803], [1.336, 0.168, -12.351], [2.498, 7.762, -12.361], [1.923, 9.87, -12.316], [6.223, 8.755, -12.32], [5.473, 10.951, -12.284], [6.88, 6.674, -12.243], [4.787, 1.256, -12.143], [3.36, 5.605, -12.09], [0.484, 2.341, -12.076], [7.648, 4.577, -12.023], [4.061, 3.382, -11.974], [3.641, 11.714, -10.852], [7.447, 11.564, -10.827], [0.41, 7.966, -10.834], [4.259, 8.105, -10.827], [3.991, 2.038, -10.016], [7.812, 5.704, -9.96], [0.033, 1.97, -9.882], [3.896, 5.895, -9.884], [3.928, 10.034, -9.483], [7.84, 9.76, -9.343], [5.88, 2.035, -8.444], [1.994, 1.96, -8.454], [5.889, 5.826, -8.426], [1.96, 5.856, -8.415], [2.007, 9.838, -8.064], [5.826, 9.828, -8.033], [5.907, 0.101, -6.938], [5.892, 3.927, -6.991], [5.875, 7.763, -6.941], [1.985, 11.876, -6.927], [1.974, 3.907, -7.027], [1.952, 7.782, -6.941], [0.0, 0.0, -5.61], [0.0, 3.931, -5.61], [0.0, 7.862, -5.61], [3.93, 11.792, -5.61], [3.93, 3.931, -5.61], [3.93, 7.862, -5.61], [0.0, 1.965, -4.171], [0.0, 5.896, -4.171], [0.0, 9.827, -4.171], [3.93, 1.965, -4.171], [3.93, 5.896, -4.171], [3.93, 9.827, -4.171], [5.896, 1.965, -2.731], [5.896, 5.896, -2.731], [5.896, 9.827, -2.731], [1.965, 1.965, -2.731], [1.965, 5.896, -2.731], [1.965, 9.827, -2.731], [5.896, 0.0, -1.39], [5.896, 3.931, -1.39], [5.896, 7.862, -1.39], [1.965, 11.792, -1.39], [1.965, 3.931, -1.39], [1.965, 7.862, -1.39], [0.0, 0.0, -0.048], [0.0, 3.931, -0.048], [0.0, 7.862, -0.048], [3.93, 11.792, -0.048], [3.93, 3.931, -0.048], [3.93, 7.862, -0.048], [0.0, 1.965, 1.39], [0.0, 5.896, 1.39], [0.0, 9.827, 1.39], [3.93, 1.965, 1.39], [3.93, 5.896, 1.39], [3.93, 9.827, 1.39], [5.896, 1.965, 2.83], [5.896, 5.896, 2.83], [5.896, 9.827, 2.83], [1.965, 1.965, 2.83], [1.965, 5.896, 2.83], [1.965, 9.827, 2.83], [5.896, 0.0, 4.172], [5.896, 3.931, 4.172], [5.896, 7.862, 4.172], [1.965, 11.792, 4.172], [1.965, 3.931, 4.172], [1.965, 7.862, 4.172], [0.0, 0.0, 5.513], [0.0, 3.931, 5.513], [0.0, 7.862, 5.513], [3.93, 11.792, 5.513], [3.93, 3.931, 5.513], [3.93, 7.862, 5.513], [0.009, 1.98, 6.944], [-0.012, 5.88, 6.944], [0.0, 9.827, 6.972], [3.938, 1.983, 6.95], [3.921, 5.877, 6.95], [3.93, 9.826, 6.971], [1.948, 5.839, 8.373], [5.909, 2.028, 8.373], [5.888, 5.841, 8.377], [1.971, 2.023, 8.376], [5.895, 9.828, 8.411], [1.966, 9.83, 8.412], [1.867, 7.79, 9.701], [5.989, 0.074, 9.7], [5.806, 7.792, 9.705], [2.053, 0.072, 9.707], [1.95, 3.931, 9.809], [5.906, 3.932, 9.812], [3.815, 7.7, 11.02], [4.045, 0.163, 11.024], [0.107, 0.17, 11.033], [7.748, 7.698, 11.037], [3.927, 3.938, 11.158], [0.0, 3.93, 11.222], [3.935, 9.827, 12.197], [0.003, 9.831, 12.201], [4.198, 2.009, 12.678], [3.658, 5.865, 12.681], [0.263, 1.965, 12.721], [7.596, 5.895, 12.718], [5.899, 9.775, 13.333], [1.964, 9.879, 13.33], [2.32, 1.911, 13.853], [5.539, 5.927, 13.853], [6.207, 1.993, 13.872], [1.652, 5.874, 13.871], [3.93, 9.862, 14.34], [7.859, 9.832, 14.355], [4.294, 2.711, 15.155], [3.586, 5.055, 15.163], [7.23, 6.059, 15.208], [0.657, 1.71, 15.226], [1.464, 11.324, 15.328], [6.434, 8.247, 15.325], [0.011, 3.878, 15.327], [5.023, 0.575, 15.368], [2.871, 7.19, 15.371], [2.14, 9.289, 15.443], [5.752, 10.281, 15.453], [5.733, 4.438, 15.801], [2.15, 3.324, 15.824], [7.161, 0.084, 15.934], [0.739, 7.675, 15.916], [2.831, 1.2, 15.967], [5.056, 6.571, 15.962], [1.481, 5.519, 15.982], [6.404, 2.245, 15.992], [4.313, 8.713, 16.108], [3.577, 10.862, 16.147], [0.02, 9.773, 16.291], [3.945, 3.876, 17.177], [0.375, 2.784, 17.233], [7.511, 4.976, 17.226], [1.072, 0.63, 17.294], [6.826, 7.135, 17.28], [4.622, 1.716, 17.267], [3.265, 6.042, 17.26], [2.488, 8.196, 17.351], [5.41, 11.37, 17.362], [6.073, 9.236, 17.4], [1.817, 10.326, 17.405], [6.081, 3.35, 17.87], [2.501, 2.276, 17.91], [6.78, 1.217, 17.94], [5.386, 5.487, 17.893], [1.81, 4.409, 17.864], [4.67, 7.616, 17.967], [1.115, 6.547, 17.923], [3.947, 9.78, 18.031], [0.374, 8.692, 18.039], [3.225, 0.15, 17.992], [7.522, 10.864, 18.049], [4.3, 2.797, 19.214], [0.724, 1.726, 19.242], [5.02, 0.661, 19.292], [3.592, 4.949, 19.205], [0.016, 3.873, 19.21], [2.876, 7.101, 19.271], [7.167, 6.028, 19.223], [2.159, 9.244, 19.327], [6.44, 8.171, 19.307], [1.452, 11.39, 19.318], [5.733, 10.319, 19.328], [5.731, 4.411, 19.842], [2.156, 3.341, 19.862], [6.439, 2.281, 19.897], [5.024, 6.544, 19.89], [1.452, 5.476, 19.866], [4.305, 8.7, 19.932], [0.738, 7.615, 19.904], [3.59, 10.857, 19.962], [0.018, 9.779, 19.968], [2.869, 1.214, 19.919], [7.157, 0.144, 19.94], [3.951, 3.863, 21.18], [0.377, 2.79, 21.192], [4.66, 1.725, 21.222], [3.231, 6.014, 21.194], [7.518, 4.938, 21.172], [2.514, 8.174, 21.236], [6.807, 7.096, 21.212], [1.805, 10.326, 21.267], [6.081, 9.252, 21.261], [1.091, 0.662, 21.246], [5.38, 11.393, 21.258], [5.372, 5.48, 21.815], [1.801, 4.403, 21.81], [6.085, 3.338, 21.837], [4.667, 7.613, 21.842], [1.092, 6.545, 21.833], [3.95, 9.78, 21.901], [0.379, 8.704, 21.86], [3.228, 0.137, 21.925], [7.519, 10.852, 21.918], [2.518, 2.276, 21.874], [6.806, 1.208, 21.903]]}, "structure_relaxed_in_r2scan": {"lattice_angstrom": [[7.861, 0.0, 0.0], [0.0, 11.792, 0.0], [-0.831, -3.298, 38.015]], "species": ["Be", "Be", "Be", "Be", "Be", "Be", "Be", "Be", "Be", "Be", "Be", "Be", "Be", "Be", "Be", "Be", "Be", "Be", "Be", "Be", "Be", "Be", "Be", "Be", "Be", "Be", "Be", "Be", "Be", "Be", "Be", "Be", "Be", "Be", "Be", "Be", "Be", "Be", "Be", "Be", "Be", "Be", "Be", "Be", "Be", "Ga", "Ga", "Ga", "As", "As", "As", "As", "As", "As", "Ga", "Ga", "Ga", "Ga", "Ga", "Ga", "P", "P", "P", "P", "P", "P", "Ga", "Ga", "Ga", "Ga", "Ga", "Ga", "As", "As", "As", "As", "As", "As", "Ga", "Ga", "Ga", "Ga", "Ga", "Ga", "P", "P", "P", "P", "P", "P", "Ga", "Ga", "Ga", "Ga", "Ga", "Ga", "As", "As", "As", "As", "As", "As", "Ga", "Ga", "Ga", "Ga", "Ga", "Ga", "P", "P", "P", "P", "P", "P", "Ga", "Ga", "Ga", "Ga", "Ga", "Ga", "As", "As", "As", "As", "As", "As", "Ga", "Ga", "Ga", "Ga", "Ga", "Ga", "P", "P", "P", "P", "P", "P", "Ga", "Ga", "Ga", "Ga", "Ga", "Ga", "As", "As", "As", "As", "As", "As", "Be", "Be", "Be", "Be", "Be", "Be", "Be", "Be", "Be", "Be", "Be", "Be", "Be", "Be", "Be", "Be", "Be", "Be", "Be", "Be", "Be", "Be", "Be", "Be", "Be", "Be", "Be", "Be", "Be", "Be", "Be", "Be", "Be", "Be", "Be", "Be", "Be", "Be", "Be", "Be", "Be", "Be", "Be", "Be", "Be", "Be", "Be", "Be", "Be", "Be", "Be", "Be", "Be", "Be", "Be", "Be", "Be", "Be", "Be", "Be", "Be", "Be", "Be", "Be", "Be", "Be", "Be", "Be", "Be", "Be", "Be", "Be", "Be", "Be", "Be", "Be", "Be", "Be", "Be", "Be", "Be", "Be", "Be", "Be", "Be", "Be", "Be", "Be", "Be", "Be", "Be", "Be", "Be", "Be", "Be", "Be"], "cartesian_positions_angstrom": [[0.114, 9.333, -14.9], [3.715, 10.396, -14.868], [4.422, 8.236, -14.877], [0.855, 7.141, -14.885], [7.27, 11.495, -14.828], [6.554, 1.864, -14.82], [5.144, 6.068, -14.875], [2.984, 0.777, -14.815], [1.574, 5.02, -14.846], [2.274, 2.908, -14.809], [5.853, 3.964, -14.799], [1.554, 10.934, -14.291], [6.556, 7.708, -14.306], [2.283, 8.781, -14.304], [5.134, 0.218, -14.242], [5.84, 9.86, -14.228], [2.99, 6.635, -14.208], [0.851, 1.302, -14.17], [7.287, 5.58, -14.137], [4.413, 2.359, -14.084], [0.136, 3.445, -14.061], [3.714, 4.496, -14.074], [0.437, 8.271, -13.044], [3.376, 11.459, -12.962], [4.799, 7.147, -12.954], [6.9, 0.78, -12.919], [7.658, 10.424, -12.931], [4.031, 9.288, -12.941], [1.231, 6.078, -12.937], [2.612, 1.835, -12.864], [5.507, 5.027, -12.852], [6.201, 2.912, -12.827], [1.931, 3.963, -12.802], [1.329, 0.172, -12.372], [2.497, 7.753, -12.382], [1.924, 9.862, -12.37], [6.205, 8.757, -12.323], [5.486, 10.949, -12.269], [6.876, 6.655, -12.246], [4.794, 1.274, -12.172], [3.356, 5.584, -12.098], [0.484, 2.345, -12.075], [7.648, 4.561, -12.054], [4.059, 3.385, -12.01], [3.621, 11.787, -10.848], [7.456, 11.594, -10.817], [0.546, 7.877, -10.841], [4.22, 8.097, -10.798], [3.982, 2.076, -10.003], [7.808, 5.659, -9.949], [0.017, 1.991, -9.846], [3.902, 5.885, -9.855], [3.923, 10.078, -9.516], [7.856, 9.722, -9.413], [5.864, 2.031, -8.426], [1.986, 1.966, -8.435], [5.902, 5.841, -8.412], [1.968, 5.86, -8.396], [1.998, 9.847, -8.082], [5.842, 9.835, -8.073], [5.91, 0.095, -6.932], [5.891, 3.932, -6.976], [5.872, 7.78, -6.939], [1.983, 11.874, -6.917], [1.971, 3.913, -7.0], [1.952, 7.793, -6.934], [0.0, 0.0, -5.61], [0.0, 3.931, -5.61], [0.0, 7.862, -5.61], [3.93, 11.792, -5.61], [3.93, 3.931, -5.61], [3.93, 7.862, -5.61], [0.0, 1.965, -4.171], [0.0, 5.896, -4.171], [0.0, 9.827, -4.171], [3.93, 1.965, -4.171], [3.93, 5.896, -4.171], [3.93, 9.827, -4.171], [5.896, 1.965, -2.731], [5.896, 5.896, -2.731], [5.896, 9.827, -2.731], [1.965, 1.965, -2.731], [1.965, 5.896, -2.731], [1.965, 9.827, -2.731], [5.896, 0.0, -1.39], [5.896, 3.931, -1.39], [5.896, 7.862, -1.39], [1.965, 11.792, -1.39], [1.965, 3.931, -1.39], [1.965, 7.862, -1.39], [0.0, 0.0, -0.048], [0.0, 3.931, -0.048], [0.0, 7.862, -0.048], [3.93, 11.792, -0.048], [3.93, 3.931, -0.048], [3.93, 7.862, -0.048], [0.0, 1.965, 1.39], [0.0, 5.896, 1.39], [0.0, 9.827, 1.39], [3.93, 1.965, 1.39], [3.93, 5.896, 1.39], [3.93, 9.827, 1.39], [5.896, 1.965, 2.83], [5.896, 5.896, 2.83], [5.896, 9.827, 2.83], [1.965, 1.965, 2.83], [1.965, 5.896, 2.83], [1.965, 9.827, 2.83], [5.896, 0.0, 4.172], [5.896, 3.931, 4.172], [5.896, 7.862, 4.172], [1.965, 11.792, 4.172], [1.965, 3.931, 4.172], [1.965, 7.862, 4.172], [0.0, 0.0, 5.513], [0.0, 3.931, 5.513], [0.0, 7.862, 5.513], [3.93, 11.792, 5.513], [3.93, 3.931, 5.513], [3.93, 7.862, 5.513], [0.013, 1.978, 6.949], [-0.01, 5.881, 6.95], [0.0, 9.826, 6.982], [3.941, 1.98, 6.953], [3.923, 5.879, 6.954], [3.93, 9.826, 6.977], [1.953, 5.838, 8.383], [5.911, 2.017, 8.381], [5.889, 5.842, 8.389], [1.976, 2.013, 8.387], [5.893, 9.823, 8.429], [1.968, 9.827, 8.43], [1.876, 7.786, 9.714], [5.988, 0.07, 9.713], [5.814, 7.788, 9.724], [2.051, 0.068, 9.725], [1.958, 3.926, 9.813], [5.912, 3.924, 9.813], [3.819, 7.706, 11.043], [4.047, 0.142, 11.045], [0.102, 0.15, 11.059], [7.762, 7.706, 11.06], [3.936, 3.929, 11.169], [0.006, 3.925, 11.227], [3.938, 9.821, 12.219], [0.005, 9.823, 12.225], [4.202, 2.002, 12.705], [3.666, 5.849, 12.703], [0.267, 1.964, 12.726], [7.602, 5.883, 12.717], [5.906, 9.742, 13.37], [1.963, 9.866, 13.362], [2.318, 1.875, 13.872], [5.55, 6.006, 13.866], [6.226, 1.956, 13.899], [1.645, 5.92, 13.891], [3.924, 9.879, 14.366], [7.86, 9.803, 14.39], [4.309, 2.693, 15.157], [3.576, 5.08, 15.153], [7.219, 6.077, 15.235], [0.674, 1.688, 15.257], [1.48, 11.302, 15.329], [6.411, 8.257, 15.315], [0.013, 3.876, 15.364], [5.042, 0.546, 15.397], [2.844, 7.216, 15.397], [2.142, 9.293, 15.434], [5.753, 10.274, 15.444], [5.732, 4.446, 15.789], [2.153, 3.319, 15.81], [7.17, 0.053, 15.903], [0.726, 7.709, 15.88], [2.842, 1.169, 15.953], [5.049, 6.606, 15.948], [1.472, 5.534, 15.97], [6.417, 2.23, 15.984], [4.308, 8.73, 16.104], [3.582, 10.845, 16.151], [0.024, 9.775, 16.302], [3.944, 3.88, 17.159], [0.38, 2.772, 17.234], [7.51, 4.994, 17.225], [1.075, 0.614, 17.298], [6.821, 7.154, 17.279], [4.639, 1.709, 17.264], [3.249, 6.058, 17.252], [2.489, 8.209, 17.342], [5.405, 11.354, 17.36], [6.072, 9.234, 17.38], [1.818, 10.327, 17.39], [6.079, 3.353, 17.836], [2.508, 2.268, 17.871], [6.79, 1.192, 17.912], [5.382, 5.501, 17.859], [1.809, 4.415, 17.835], [4.66, 7.633, 17.956], [1.101, 6.576, 17.893], [3.948, 9.777, 18.025], [0.375, 8.703, 18.042], [3.228, 0.138, 17.981], [7.518, 10.853, 18.045], [4.3, 2.8, 19.195], [0.724, 1.729, 19.228], [5.021, 0.657, 19.286], [3.593, 4.961, 19.193], [0.017, 3.877, 19.206], [2.876, 7.111, 19.261], [7.168, 6.04, 19.207], [2.163, 9.247, 19.319], [6.445, 8.176, 19.298], [1.448, 11.386, 19.306], [5.727, 10.321, 19.317], [5.732, 4.42, 19.82], [2.161, 3.346, 19.835], [6.442, 2.282, 19.862], [5.016, 6.556, 19.876], [1.452, 5.483, 19.84], [4.301, 8.701, 19.931], [0.73, 7.628, 19.901], [3.589, 10.859, 19.953], [0.016, 9.778, 19.962], [2.871, 1.21, 19.899], [7.16, 0.142, 19.933], [3.953, 3.861, 21.169], [0.378, 2.789, 21.164], [4.659, 1.732, 21.202], [3.231, 6.025, 21.182], [7.517, 4.946, 21.164], [2.519, 8.184, 21.234], [6.805, 7.108, 21.21], [1.8, 10.337, 21.255], [6.078, 9.266, 21.261], [1.092, 0.662, 21.236], [5.376, 11.395, 21.246], [5.375, 5.485, 21.792], [1.803, 4.405, 21.79], [6.095, 3.337, 21.812], [4.65, 7.627, 21.837], [1.083, 6.556, 21.814], [3.943, 9.791, 21.884], [0.375, 8.718, 21.849], [3.234, 0.143, 21.914], [7.517, 10.867, 21.906], [2.524, 2.274, 21.849], [6.811, 1.209, 21.882]]}}, {"contact_face": "(10-11)", "contact_strains_percent": [-0.8, -3.3], "area_angstrom2": 61.8, "formula": "As20Be114Ga36P20", "electron_barrier_eV": 0.91, "hole_barrier_eV": 0.9, "interface_energy_J_per_m2": 1.8, "rough_electron_barriers_at_the_semiconductors_upper_and_lower_faces_from_the_field_in_its_middle_eV": [0.78, 1.04], "k_mesh": [4, 4, 1], "largest_force_eV_per_angstrom": 0.082, "relaxation_settled": true, "thickest_mixed_layer_angstrom": 0.0, "contact_atoms": 114, "contact_atoms_over_3.6_angstrom_from_the_semiconductors": 79, "structure_from_the_learned_potential": {"lattice_angstrom": [[0.0, 7.861, 0.0], [-7.861, -3.931, 0.0], [1.966, -0.84, 41.022]], "species": ["Be", "Be", "Be", "Be", "Be", "Be", "Be", "Be", "Be", "Be", "Be", "Be", "Be", "Be", "Be", "Be", "Be", "Be", "Be", "Be", "Be", "Be", "Be", "Be", "Be", "Be", "Be", "Be", "Be", "Be", "P", "P", "P", "P", "Ga", "Ga", "Ga", "Ga", "As", "As", "As", "As", "Ga", "Ga", "Ga", "Ga", "P", "P", "P", "P", "Ga", "Ga", "Ga", "Ga", "As", "As", "As", "As", "Ga", "Ga", "Ga", "Ga", "P", "P", "P", "P", "Ga", "Ga", "Ga", "Ga", "As", "As", "As", "As", "Ga", "Ga", "Ga", "Ga", "P", "P", "P", "P", "Ga", "Ga", "Ga", "Ga", "As", "As", "As", "As", "Ga", "Ga", "Ga", "Ga", "P", "P", "P", "P", "Ga", "Ga", "Ga", "Ga", "As", "As", "As", "As", "Be", "Be", "Be", "Be", "Be", "Be", "Be", "Be", "Be", "Be", "Be", "Be", "Be", "Be", "Be", "Be", "Be", "Be", "Be", "Be", "Be", "Be", "Be", "Be", "Be", "Be", "Be", "Be", "Be", "Be", "Be", "Be", "Be", "Be", "Be", "Be", "Be", "Be", "Be", "Be", "Be", "Be", "Be", "Be", "Be", "Be", "Be", "Be", "Be", "Be", "Be", "Be", "Be", "Be", "Be", "Be", "Be", "Be", "Be", "Be", "Be", "Be", "Be", "Be", "Be", "Be", "Be", "Be", "Be", "Be", "Be", "Be", "Be", "Be", "Be", "Be", "Be", "Be", "Be", "Be", "Be", "Be", "Be", "Be"], "cartesian_positions_angstrom": [[-0.007, 6.159, -16.557], [-2.26, 6.165, -16.538], [-5.611, 2.234, -16.536], [-4.512, -1.699, -16.471], [-3.358, 2.23, -16.468], [-6.717, -1.709, -16.449], [-1.155, 2.221, -16.449], [-2.254, 4.054, -16.176], [-5.623, 0.123, -16.176], [-6.741, 4.035, -16.149], [-1.136, 0.104, -16.148], [-0.008, 4.03, -16.137], [-4.485, 4.044, -16.117], [-3.391, 0.113, -16.117], [-6.754, 1.363, -14.839], [-1.122, 5.285, -14.821], [-0.006, 1.348, -14.787], [-3.363, 5.327, -14.789], [-4.515, 1.391, -14.778], [-5.636, -2.664, -14.563], [-2.241, 1.268, -14.56], [-2.257, -0.79, -14.55], [-5.617, 3.141, -14.547], [-0.004, 7.01, -14.506], [-1.121, 3.121, -14.425], [-6.756, -0.805, -14.424], [-3.336, 3.145, -14.392], [-4.535, -0.791, -14.387], [-2.048, 5.979, -12.955], [-5.929, 2.054, -12.958], [-5.899, 0.046, -12.58], [-1.958, 3.972, -12.578], [-2.023, 0.162, -12.565], [-5.838, 4.096, -12.562], [-7.864, -3.874, -11.262], [-3.939, -0.007, -11.158], [-3.929, 3.922, -11.159], [-7.863, -0.114, -11.153], [-7.86, 1.964, -9.829], [-3.905, 5.89, -9.729], [-3.955, 1.96, -9.729], [-7.861, -2.02, -9.697], [-1.929, 5.904, -8.318], [-5.93, 1.974, -8.317], [-1.986, 1.958, -8.286], [-5.874, -1.973, -8.286], [-5.9, 0.006, -6.966], [-5.899, 3.923, -6.955], [-1.963, -0.008, -6.955], [-1.961, 3.937, -6.966], [-3.93, 0.0, -5.61], [-3.93, 3.931, -5.61], [0.0, 0.0, -5.61], [0.0, 3.931, -5.61], [-3.93, 1.965, -4.171], [-3.93, 5.896, -4.171], [-7.861, -1.965, -4.171], [-7.861, 1.965, -4.171], [-5.896, 1.965, -2.731], [-5.896, -1.965, -2.731], [-1.965, 1.965, -2.731], [-1.965, 5.896, -2.731], [-5.896, 0.0, -1.39], [-5.896, 3.931, -1.39], [-1.965, 0.0, -1.39], [-1.965, 3.931, -1.39], [-3.93, 0.0, -0.048], [-3.93, 3.931, -0.048], [0.0, 0.0, -0.048], [0.0, 3.931, -0.048], [-3.93, 1.965, 1.39], [-3.93, 5.896, 1.39], [-7.861, -1.965, 1.39], [-7.861, 1.965, 1.39], [-5.896, 1.965, 2.83], [-5.896, -1.965, 2.83], [-1.965, 1.965, 2.83], [-1.965, 5.896, 2.83], [-5.896, 0.0, 4.172], [-5.896, 3.931, 4.172], [-1.965, 0.0, 4.172], [-1.965, 3.931, 4.172], [-3.93, 0.0, 5.513], [-3.93, 3.931, 5.513], [0.0, 0.0, 5.513], [0.0, 3.931, 5.513], [-3.922, 1.963, 6.946], [-3.939, 5.898, 6.969], [-7.854, -1.964, 6.968], [-7.872, 1.962, 6.946], [-5.897, 1.958, 8.343], [-1.965, 1.973, 8.386], [-1.967, 5.903, 8.388], [-5.897, -1.957, 8.42], [-5.899, 3.882, 9.726], [-5.898, 0.045, 9.745], [-1.931, 0.009, 9.749], [-2.003, 3.938, 9.75], [-3.9, -0.025, 11.055], [-0.034, 3.903, 11.058], [-3.971, 3.851, 11.102], [-7.825, 3.854, 11.104], [-4.222, -1.973, 12.502], [-7.549, -1.972, 12.506], [-0.199, 5.824, 12.624], [-3.725, 1.893, 12.623], [-5.891, -1.104, 14.043], [-1.416, 6.836, 14.242], [-2.511, 2.904, 14.242], [-6.986, 2.902, 14.294], [-4.799, 2.904, 14.297], [-3.615, -1.018, 14.343], [-0.313, 2.913, 14.345], [-4.785, 0.79, 14.471], [-7.004, 0.789, 14.47], [-2.527, 0.78, 14.485], [-1.401, 4.711, 14.487], [-3.647, 4.73, 14.507], [-0.28, 0.798, 14.508], [-5.895, 4.646, 14.589], [-5.894, 1.973, 15.946], [-1.407, 1.971, 15.954], [-2.521, 5.902, 15.954], [-4.769, -1.961, 15.968], [-7.02, -1.961, 15.97], [-0.278, 5.908, 15.994], [-3.649, 1.976, 15.994], [-5.896, -0.152, 16.232], [-3.658, -0.127, 16.266], [-0.276, 3.804, 16.267], [-2.525, 3.783, 16.281], [-1.407, -0.148, 16.283], [-7.046, 3.788, 16.288], [-4.749, 3.787, 16.29], [-7.014, 1.077, 17.685], [-5.895, -2.851, 17.672], [-1.394, 5.01, 17.685], [-0.285, 1.073, 17.699], [-3.644, 5.004, 17.698], [-2.535, 1.079, 17.686], [-4.776, 1.078, 17.685], [-7.02, -1.044, 17.978], [-5.898, 2.881, 17.993], [-1.402, 2.884, 17.986], [-0.282, 6.819, 17.994], [-3.653, 2.888, 17.994], [-2.532, -1.046, 17.987], [-4.776, -1.044, 17.976], [-0.278, 4.098, 19.404], [-7.02, 4.098, 19.407], [-2.525, 4.098, 19.4], [-1.407, 0.168, 19.4], [-4.772, 4.098, 19.406], [-3.654, 0.167, 19.404], [-5.896, 0.166, 19.392], [-0.284, 1.98, 19.7], [-7.023, 1.979, 19.698], [-2.53, 1.978, 19.705], [-1.408, 5.909, 19.705], [-4.775, 1.979, 19.698], [-3.654, 5.911, 19.7], [-5.899, -1.953, 19.702], [-1.403, 3.189, 21.122], [-0.283, 7.12, 21.124], [-3.651, 3.189, 21.124], [-2.532, -0.742, 21.122], [-5.898, 3.188, 21.119], [-4.773, -0.744, 21.122], [-7.022, -0.745, 21.123], [-1.402, 1.068, 21.424], [-0.287, 5.0, 21.408], [-3.654, 1.07, 21.407], [-2.538, 4.999, 21.423], [-5.901, 1.066, 21.414], [-4.778, 4.998, 21.427], [-7.024, -2.864, 21.426], [-2.529, 2.285, 22.824], [-1.409, 6.216, 22.822], [-4.772, 2.286, 22.816], [-3.657, -1.655, 22.855], [-7.027, 2.286, 22.817], [-5.9, -1.648, 22.835], [-0.28, 2.276, 22.855], [-2.527, 0.157, 23.134], [-1.416, 4.088, 23.133], [-4.771, 0.158, 23.12], [-3.657, 4.092, 23.142], [-7.034, 0.157, 23.12], [-5.902, 4.088, 23.168], [-0.287, 0.161, 23.143]]}, "structure_relaxed_in_r2scan": {"lattice_angstrom": [[0.0, 7.861, 0.0], [-7.861, -3.931, 0.0], [1.972, -0.81, 41.001]], "species": ["Be", "Be", "Be", "Be", "Be", "Be", "Be", "Be", "Be", "Be", "Be", "Be", "Be", "Be", "Be", "Be", "Be", "Be", "Be", "Be", "Be", "Be", "Be", "Be", "Be", "Be", "Be", "Be", "Be", "Be", "P", "P", "P", "P", "Ga", "Ga", "Ga", "Ga", "As", "As", "As", "As", "Ga", "Ga", "Ga", "Ga", "P", "P", "P", "P", "Ga", "Ga", "Ga", "Ga", "As", "As", "As", "As", "Ga", "Ga", "Ga", "Ga", "P", "P", "P", "P", "Ga", "Ga", "Ga", "Ga", "As", "As", "As", "As", "Ga", "Ga", "Ga", "Ga", "P", "P", "P", "P", "Ga", "Ga", "Ga", "Ga", "As", "As", "As", "As", "Ga", "Ga", "Ga", "Ga", "P", "P", "P", "P", "Ga", "Ga", "Ga", "Ga", "As", "As", "As", "As", "Be", "Be", "Be", "Be", "Be", "Be", "Be", "Be", "Be", "Be", "Be", "Be", "Be", "Be", "Be", "Be", "Be", "Be", "Be", "Be", "Be", "Be", "Be", "Be", "Be", "Be", "Be", "Be", "Be", "Be", "Be", "Be", "Be", "Be", "Be", "Be", "Be", "Be", "Be", "Be", "Be", "Be", "Be", "Be", "Be", "Be", "Be", "Be", "Be", "Be", "Be", "Be", "Be", "Be", "Be", "Be", "Be", "Be", "Be", "Be", "Be", "Be", "Be", "Be", "Be", "Be", "Be", "Be", "Be", "Be", "Be", "Be", "Be", "Be", "Be", "Be", "Be", "Be", "Be", "Be", "Be", "Be", "Be", "Be"], "cartesian_positions_angstrom": [[-0.011, 6.151, -16.556], [-2.253, 6.15, -16.555], [-5.615, 2.223, -16.553], [-4.509, -1.71, -16.464], [-3.377, 2.22, -16.471], [-6.714, -1.721, -16.442], [-1.166, 2.209, -16.434], [-2.254, 4.042, -16.169], [-5.621, 0.114, -16.167], [-6.74, 4.012, -16.134], [-1.137, 0.086, -16.137], [-0.013, 4.018, -16.131], [-4.481, 4.028, -16.095], [-3.4, 0.095, -16.098], [-6.76, 1.36, -14.844], [-1.118, 5.283, -14.834], [-0.014, 1.342, -14.811], [-3.358, 5.327, -14.795], [-4.525, 1.394, -14.793], [-5.642, -2.669, -14.585], [-2.246, 1.263, -14.593], [-2.25, -0.792, -14.553], [-5.612, 3.14, -14.551], [-0.004, 6.995, -14.534], [-1.102, 3.103, -14.428], [-6.78, -0.821, -14.433], [-3.34, 3.127, -14.415], [-4.535, -0.799, -14.414], [-2.074, 5.965, -12.989], [-5.841, 2.037, -12.992], [-5.889, 0.03, -12.587], [-1.967, 3.96, -12.578], [-2.011, 0.176, -12.555], [-5.843, 4.111, -12.55], [-7.858, -3.839, -11.275], [-3.919, 0.005, -11.174], [-3.937, 3.936, -11.17], [-7.86, -0.105, -11.174], [-7.86, 1.982, -9.836], [-3.904, 5.903, -9.723], [-3.958, 1.969, -9.725], [-7.862, -2.0, -9.682], [-1.927, 5.91, -8.318], [-5.934, 1.977, -8.316], [-1.986, 1.967, -8.279], [-5.876, -1.965, -8.28], [-5.898, 0.012, -6.956], [-5.899, 3.928, -6.946], [-1.962, -0.002, -6.946], [-1.962, 3.945, -6.956], [-3.93, 0.0, -5.61], [-3.93, 3.931, -5.61], [0.0, 0.0, -5.61], [0.0, 3.931, -5.61], [-3.93, 1.965, -4.171], [-3.93, 5.896, -4.171], [-7.861, -1.965, -4.171], [-7.861, 1.965, -4.171], [-5.896, 1.965, -2.731], [-5.896, -1.965, -2.731], [-1.965, 1.965, -2.731], [-1.965, 5.896, -2.731], [-5.896, 0.0, -1.39], [-5.896, 3.931, -1.39], [-1.965, 0.0, -1.39], [-1.965, 3.931, -1.39], [-3.93, 0.0, -0.048], [-3.93, 3.931, -0.048], [0.0, 0.0, -0.048], [0.0, 3.931, -0.048], [-3.93, 1.965, 1.39], [-3.93, 5.896, 1.39], [-7.861, -1.965, 1.39], [-7.861, 1.965, 1.39], [-5.896, 1.965, 2.83], [-5.896, -1.965, 2.83], [-1.965, 1.965, 2.83], [-1.965, 5.896, 2.83], [-5.896, 0.0, 4.172], [-5.896, 3.931, 4.172], [-1.965, 0.0, 4.172], [-1.965, 3.931, 4.172], [-3.93, 0.0, 5.513], [-3.93, 3.931, 5.513], [0.0, 0.0, 5.513], [0.0, 3.931, 5.513], [-3.916, 1.964, 6.939], [-3.932, 5.902, 6.962], [-7.855, -1.96, 6.961], [-7.873, 1.964, 6.94], [-5.894, 1.962, 8.338], [-1.964, 1.984, 8.396], [-1.963, 5.915, 8.399], [-5.894, -1.947, 8.412], [-5.892, 3.893, 9.699], [-5.892, 0.053, 9.728], [-1.919, 0.026, 9.752], [-2.002, 3.952, 9.748], [-3.896, -0.014, 11.058], [-0.027, 3.908, 11.06], [-3.984, 3.846, 11.111], [-7.796, 3.835, 11.113], [-4.295, -1.952, 12.504], [-7.505, -1.968, 12.512], [-0.197, 5.811, 12.644], [-3.718, 1.893, 12.64], [-5.89, -1.108, 14.09], [-1.409, 6.822, 14.267], [-2.52, 2.899, 14.272], [-6.973, 2.894, 14.325], [-4.804, 2.9, 14.323], [-3.609, -1.038, 14.359], [-0.324, 2.892, 14.36], [-4.785, 0.779, 14.518], [-7.002, 0.774, 14.511], [-2.52, 0.761, 14.515], [-1.401, 4.69, 14.521], [-3.65, 4.697, 14.568], [-0.281, 0.756, 14.573], [-5.9, 4.618, 14.641], [-5.895, 1.963, 15.939], [-1.406, 1.954, 15.961], [-2.524, 5.886, 15.958], [-4.772, -1.976, 15.975], [-7.024, -1.976, 15.983], [-0.277, 5.892, 15.992], [-3.652, 1.964, 15.991], [-5.902, -0.168, 16.225], [-3.666, -0.137, 16.281], [-0.268, 3.791, 16.283], [-2.522, 3.769, 16.285], [-1.415, -0.163, 16.287], [-7.053, 3.774, 16.309], [-4.746, 3.768, 16.31], [-7.019, 1.075, 17.677], [-5.903, -2.86, 17.678], [-1.396, 5.006, 17.677], [-0.294, 1.07, 17.698], [-3.647, 4.998, 17.692], [-2.542, 1.078, 17.679], [-4.779, 1.077, 17.672], [-7.017, -1.054, 17.98], [-5.899, 2.872, 17.989], [-1.405, 2.876, 17.984], [-0.289, 6.807, 18.001], [-3.649, 2.878, 17.998], [-2.538, -1.055, 17.985], [-4.788, -1.056, 17.98], [-0.278, 4.1, 19.398], [-7.025, 4.098, 19.404], [-2.527, 4.1, 19.401], [-1.416, 0.169, 19.399], [-4.775, 4.099, 19.402], [-3.659, 0.17, 19.391], [-5.903, 0.172, 19.391], [-0.285, 1.979, 19.7], [-7.017, 1.976, 19.696], [-2.527, 1.977, 19.693], [-1.403, 5.908, 19.698], [-4.779, 1.977, 19.692], [-3.648, 5.91, 19.696], [-5.901, -1.95, 19.69], [-1.411, 3.189, 21.113], [-0.285, 7.123, 21.117], [-3.651, 3.193, 21.113], [-2.529, -0.739, 21.117], [-5.9, 3.189, 21.115], [-4.781, -0.743, 21.115], [-7.022, -0.742, 21.118], [-1.401, 1.07, 21.413], [-0.283, 5.006, 21.404], [-3.646, 1.076, 21.399], [-2.534, 4.999, 21.413], [-5.898, 1.072, 21.392], [-4.776, 4.997, 21.428], [-7.013, -2.861, 21.428], [-2.521, 2.298, 22.816], [-1.41, 6.23, 22.817], [-4.773, 2.3, 22.797], [-3.65, -1.644, 22.841], [-7.016, 2.298, 22.796], [-5.894, -1.635, 22.839], [-0.275, 2.284, 22.844], [-2.523, 0.17, 23.125], [-1.406, 4.102, 23.131], [-4.772, 0.171, 23.104], [-3.645, 4.101, 23.145], [-7.021, 0.17, 23.11], [-5.898, 4.1, 23.183], [-0.281, 0.168, 23.145]]}}, {"contact_face": "(0001)", "contact_strains_percent": [0.2, -5.3], "area_angstrom2": 92.7, "formula": "As30Be176Ga60P24", "electron_barrier_eV": 0.88, "hole_barrier_eV": 0.92, "interface_energy_J_per_m2": 1.42, "k_mesh": [4, 2, 1], "largest_force_eV_per_angstrom": 0.035, "relaxation_settled": true, "thickest_mixed_layer_angstrom": 0.0, "contact_atoms": 176, "contact_atoms_over_3.6_angstrom_from_the_semiconductors": 132, "structure_from_the_learned_potential": {"lattice_angstrom": [[0.0, 7.861, 0.0], [-11.791, 0.0, 0.0], [-4.574, 3.839, 41.812]], "species": ["Be", "Be", "Be", "Be", "Be", "Be", "Be", "Be", "Be", "Be", "Be", "Be", "Be", "Be", "Be", "Be", "Be", "Be", "Be", "Be", "Be", "Be", "Be", "Be", "Be", "Be", "Be", "Be", "Be", "Be", "Be", "Be", "Be", "Be", "Be", "Be", "Be", "Be", "Be", "Be", "Be", "Be", "Be", "Be", "Ga", "Ga", "Ga", "Ga", "Ga", "Ga", "As", "As", "As", "As", "As", "As", "Ga", "Ga", "Ga", "Ga", "Ga", "Ga", "P", "P", "P", "P", "P", "P", "Ga", "Ga", "Ga", "Ga", "Ga", "Ga", "As", "As", "As", "As", "As", "As", "Ga", "Ga", "Ga", "Ga", "Ga", "Ga", "P", "P", "P", "P", "P", "P", "Ga", "Ga", "Ga", "Ga", "Ga", "Ga", "As", "As", "As", "As", "As", "As", "Ga", "Ga", "Ga", "Ga", "Ga", "Ga", "P", "P", "P", "P", "P", "P", "Ga", "Ga", "Ga", "Ga", "Ga", "Ga", "As", "As", "As", "As", "As", "As", "Ga", "Ga", "Ga", "Ga", "Ga", "Ga", "P", "P", "P", "P", "P", "P", "Ga", "Ga", "Ga", "Ga", "Ga", "Ga", "As", "As", "As", "As", "As", "As", "Ga", "Ga", "Ga", "Ga", "Ga", "Ga", "Be", "Be", "Be", "Be", "Be", "Be", "Be", "Be", "Be", "Be", "Be", "Be", "Be", "Be", "Be", "Be", "Be", "Be", "Be", "Be", "Be", "Be", "Be", "Be", "Be", "Be", "Be", "Be", "Be", "Be", "Be", "Be", "Be", "Be", "Be", "Be", "Be", "Be", "Be", "Be", "Be", "Be", "Be", "Be", "Be", "Be", "Be", "Be", "Be", "Be", "Be", "Be", "Be", "Be", "Be", "Be", "Be", "Be", "Be", "Be", "Be", "Be", "Be", "Be", "Be", "Be", "Be", "Be", "Be", "Be", "Be", "Be", "Be", "Be", "Be", "Be", "Be", "Be", "Be", "Be", "Be", "Be", "Be", "Be", "Be", "Be", "Be", "Be", "Be", "Be", "Be", "Be", "Be", "Be", "Be", "Be", "Be", "Be", "Be", "Be", "Be", "Be", "Be", "Be", "Be", "Be", "Be", "Be", "Be", "Be", "Be", "Be", "Be", "Be", "Be", "Be", "Be", "Be", "Be", "Be", "Be", "Be", "Be", "Be", "Be", "Be", "Be", "Be", "Be", "Be", "Be", "Be"], "cartesian_positions_angstrom": [[-2.826, 1.873, -15.079], [-10.854, 2.578, -15.075], [-6.045, 6.874, -15.067], [-7.653, 5.462, -15.068], [-3.364, 4.015, -15.055], [-8.191, 7.595, -15.059], [-11.41, 4.732, -15.06], [-9.798, 6.159, -15.053], [-6.581, 1.161, -15.056], [-3.896, 6.167, -15.062], [-0.147, 6.874, -15.054], [-4.445, 0.45, -15.06], [-7.107, 3.302, -15.051], [-0.684, 1.161, -15.052], [-2.293, 7.584, -15.049], [-1.233, 3.304, -15.043], [-1.762, 5.445, -15.042], [-4.976, 2.595, -15.039], [-9.274, 4.016, -15.045], [-5.518, 4.734, -15.04], [-8.717, 1.882, -15.038], [-10.333, 0.433, -15.033], [0.056, 3.47, -13.33], [-8.02, 4.247, -13.335], [-3.176, 0.648, -13.295], [-6.912, 7.788, -13.272], [-3.69, 2.774, -13.282], [-4.26, 4.95, -13.294], [-4.791, 7.071, -13.277], [-11.219, 1.355, -13.269], [-8.536, 6.371, -13.25], [-10.676, 7.064, -13.217], [-1.044, 7.786, -13.248], [-0.505, 5.642, -13.242], [-1.577, 2.066, -13.226], [-6.407, 5.656, -13.226], [-7.451, 2.074, -13.222], [-2.65, 6.369, -13.208], [-5.328, 1.361, -13.208], [-10.157, 4.927, -13.186], [-9.084, 0.657, -13.211], [-9.599, 2.795, -13.176], [-2.101, 4.212, -13.107], [-5.848, 3.514, -13.09], [-3.952, 3.905, -11.238], [-3.945, 7.838, -11.233], [-11.667, 0.167, -11.223], [-0.076, 4.15, -11.232], [-7.737, 3.715, -11.219], [-7.993, 7.692, -11.216], [-11.778, 2.125, -9.785], [-3.925, 1.942, -9.774], [-3.947, 5.876, -9.774], [-7.868, 5.736, -9.774], [-11.79, 6.055, -9.746], [-7.863, 1.803, -9.74], [-1.951, 2.0, -8.313], [-5.911, 5.857, -8.302], [-1.984, 5.942, -8.296], [-9.835, 1.982, -8.294], [-5.884, 1.908, -8.291], [-9.82, 5.882, -8.293], [-9.827, 7.862, -6.974], [-9.827, 3.93, -6.954], [-5.894, 7.817, -6.961], [-5.896, 3.891, -6.972], [-1.967, 7.9, -6.968], [-1.964, 3.96, -6.975], [-7.861, 7.862, -5.61], [-7.861, 3.931, -5.61], [-3.93, 7.862, -5.61], [-3.93, 3.931, -5.61], [0.0, 0.0, -5.61], [0.0, 3.931, -5.61], [-7.861, 1.965, -4.171], [-7.861, 5.896, -4.171], [-3.93, 1.965, -4.171], [-3.93, 5.896, -4.171], [-11.791, 1.965, -4.171], [-11.791, 5.896, -4.171], [-9.826, 1.965, -2.731], [-9.826, 5.896, -2.731], [-5.896, 1.965, -2.731], [-5.896, 5.896, -2.731], [-1.965, 1.965, -2.731], [-1.965, 5.896, -2.731], [-9.826, 7.862, -1.39], [-9.826, 3.931, -1.39], [-5.896, 7.862, -1.39], [-5.896, 3.931, -1.39], [-1.965, 7.862, -1.39], [-1.965, 3.931, -1.39], [-7.861, 7.862, -0.048], [-7.861, 3.931, -0.048], [-3.93, 7.862, -0.048], [-3.93, 3.931, -0.048], [0.0, 0.0, -0.048], [0.0, 3.931, -0.048], [-7.861, 1.965, 1.39], [-7.861, 5.896, 1.39], [-3.93, 1.965, 1.39], [-3.93, 5.896, 1.39], [-11.791, 1.965, 1.39], [-11.791, 5.896, 1.39], [-9.826, 1.965, 2.83], [-9.826, 5.896, 2.83], [-5.896, 1.965, 2.83], [-5.896, 5.896, 2.83], [-1.965, 1.965, 2.83], [-1.965, 5.896, 2.83], [-9.826, 7.862, 4.172], [-9.826, 3.931, 4.172], [-5.896, 7.862, 4.172], [-5.896, 3.931, 4.172], [-1.965, 7.862, 4.172], [-1.965, 3.931, 4.172], [-7.861, 7.862, 5.513], [-7.861, 3.931, 5.513], [-3.93, 7.862, 5.513], [-3.93, 3.931, 5.513], [0.0, 0.0, 5.513], [0.0, 3.931, 5.513], [-7.876, 1.966, 6.955], [-7.852, 5.894, 6.955], [-3.941, 1.963, 6.954], [-3.921, 5.898, 6.954], [-11.805, 1.964, 6.954], [-11.783, 5.896, 6.955], [-5.91, 1.968, 8.381], [-9.844, 1.966, 8.386], [-5.884, 5.898, 8.385], [-9.815, 5.892, 8.386], [-1.979, 1.96, 8.387], [-1.954, 5.902, 8.386], [-1.972, 3.931, 9.733], [-9.823, 7.858, 9.739], [-5.89, 3.931, 9.74], [-5.906, 0.004, 9.738], [-9.837, 3.928, 9.745], [-1.965, 7.86, 9.752], [-7.861, 3.925, 11.059], [-0.022, 3.932, 11.074], [-3.947, 0.009, 11.069], [-11.776, 7.852, 11.078], [-3.923, 3.933, 11.076], [-7.866, 7.862, 11.083], [-8.014, 5.88, 12.529], [-4.092, 5.902, 12.533], [-11.64, 1.968, 12.538], [-7.714, 1.974, 12.542], [-0.158, 5.893, 12.546], [-3.776, 1.967, 12.543], [-6.085, 5.825, 13.99], [-10.005, 5.795, 13.993], [-5.711, 1.992, 13.996], [-9.649, 2.082, 13.999], [-2.171, 6.033, 14.002], [-1.772, 1.874, 14.006], [-2.034, 7.866, 15.847], [-9.01, 4.28, 15.902], [-6.849, 3.573, 15.9], [-3.092, 4.303, 15.946], [-0.975, 3.562, 15.952], [-10.072, 0.708, 15.97], [-7.932, 7.859, 15.983], [-4.194, 0.712, 15.986], [-11.667, 7.14, 15.985], [-5.795, 7.162, 15.98], [-3.644, 6.45, 16.009], [-11.146, 4.999, 16.022], [-5.229, 5.0, 16.027], [-0.43, 1.414, 16.026], [-10.638, 2.858, 16.016], [-7.39, 5.722, 16.022], [-4.714, 2.866, 16.025], [-8.467, 2.147, 16.048], [-6.337, 1.432, 16.078], [-2.603, 2.164, 16.076], [-9.526, 6.44, 16.085], [-1.463, 5.704, 16.096], [-5.62, 3.769, 17.796], [-0.789, 0.185, 17.804], [-1.856, 4.474, 17.811], [-9.371, 3.055, 17.806], [-7.749, 4.477, 17.804], [-2.926, 0.9, 17.809], [-8.823, 0.909, 17.815], [-3.988, 5.201, 17.815], [-9.891, 5.191, 17.821], [-10.432, 7.347, 17.823], [-4.54, 7.342, 17.82], [-6.679, 0.192, 17.824], [-10.967, 1.618, 17.824], [-2.395, 6.632, 17.824], [-5.065, 1.626, 17.828], [-11.506, 3.763, 17.825], [-1.32, 2.332, 17.828], [-6.144, 5.914, 17.829], [-0.229, 5.913, 17.834], [-8.275, 6.625, 17.834], [-7.218, 2.348, 17.835], [-3.466, 3.063, 17.838], [-4.19, 0.722, 19.615], [-3.653, 6.439, 19.615], [-3.115, 4.296, 19.614], [-2.582, 2.149, 19.621], [-6.333, 1.435, 19.621], [-5.798, 7.152, 19.614], [-5.259, 5.008, 19.612], [-4.726, 2.865, 19.615], [-7.941, 7.868, 19.618], [-7.404, 5.722, 19.617], [-6.867, 3.58, 19.606], [-10.083, 0.72, 19.614], [-9.549, 6.437, 19.622], [-9.011, 4.292, 19.602], [-8.478, 2.149, 19.616], [-0.438, 1.433, 19.617], [-11.691, 7.153, 19.617], [-11.155, 5.008, 19.619], [-10.62, 2.862, 19.613], [-2.045, 7.866, 19.598], [-1.509, 5.723, 19.622], [-0.974, 3.576, 19.612], [-4.534, 7.332, 21.397], [-3.997, 5.188, 21.397], [-3.461, 3.044, 21.401], [-2.925, 0.899, 21.395], [-6.677, 0.185, 21.401], [-6.141, 5.903, 21.398], [-5.606, 3.759, 21.394], [-5.069, 1.615, 21.399], [-8.285, 6.617, 21.399], [-7.749, 4.473, 21.392], [-7.213, 2.329, 21.398], [-10.429, 7.332, 21.402], [-9.892, 5.188, 21.396], [-9.358, 3.044, 21.394], [-8.821, 0.899, 21.398], [-0.783, 0.184, 21.394], [-0.245, 5.903, 21.4], [-11.501, 3.758, 21.397], [-10.965, 1.614, 21.397], [-2.39, 6.618, 21.397], [-1.854, 4.473, 21.398], [-1.318, 2.329, 21.399], [-4.189, 0.715, 23.179], [-3.652, 6.433, 23.178], [-3.116, 4.289, 23.184], [-2.581, 2.145, 23.183], [-6.333, 1.43, 23.184], [-5.796, 7.148, 23.184], [-5.26, 5.004, 23.178], [-4.724, 2.859, 23.181], [-7.94, 7.862, 23.182], [-7.405, 5.718, 23.176], [-6.867, 3.575, 23.18], [-10.084, 0.716, 23.182], [-9.548, 6.434, 23.185], [-9.012, 4.29, 23.176], [-8.476, 2.145, 23.178], [-0.438, 1.431, 23.177], [-11.692, 7.149, 23.182], [-11.157, 5.004, 23.18], [-10.62, 2.861, 23.178], [-2.045, 7.863, 23.18], [-1.508, 5.719, 23.184], [-0.973, 3.575, 23.18], [-4.534, 7.326, 24.959], [-3.997, 5.18, 24.962], [-3.462, 3.04, 24.97], [-2.928, 0.894, 24.966], [-6.68, 0.179, 24.978], [-6.138, 5.896, 24.958], [-5.606, 3.753, 24.964], [-5.071, 1.608, 24.963], [-8.285, 6.612, 24.959], [-7.749, 4.467, 24.959], [-7.211, 2.323, 24.962], [-10.429, 7.33, 24.98], [-9.894, 5.184, 24.962], [-9.356, 3.04, 24.958], [-8.823, 0.895, 24.959], [-0.783, 0.181, 24.958], [-0.245, 5.899, 24.965], [-11.501, 3.755, 24.961], [-10.965, 1.61, 24.958], [-2.386, 6.614, 24.964], [-1.856, 4.471, 24.971], [-1.318, 2.327, 24.959]]}, "structure_relaxed_in_r2scan": {"lattice_angstrom": [[0.0, 7.861, 0.0], [-11.791, 0.0, 0.0], [-4.57, 3.834, 41.819]], "species": ["Be", "Be", "Be", "Be", "Be", "Be", "Be", "Be", "Be", "Be", "Be", "Be", "Be", "Be", "Be", "Be", "Be", "Be", "Be", "Be", "Be", "Be", "Be", "Be", "Be", "Be", "Be", "Be", "Be", "Be", "Be", "Be", "Be", "Be", "Be", "Be", "Be", "Be", "Be", "Be", "Be", "Be", "Be", "Be", "Ga", "Ga", "Ga", "Ga", "Ga", "Ga", "As", "As", "As", "As", "As", "As", "Ga", "Ga", "Ga", "Ga", "Ga", "Ga", "P", "P", "P", "P", "P", "P", "Ga", "Ga", "Ga", "Ga", "Ga", "Ga", "As", "As", "As", "As", "As", "As", "Ga", "Ga", "Ga", "Ga", "Ga", "Ga", "P", "P", "P", "P", "P", "P", "Ga", "Ga", "Ga", "Ga", "Ga", "Ga", "As", "As", "As", "As", "As", "As", "Ga", "Ga", "Ga", "Ga", "Ga", "Ga", "P", "P", "P", "P", "P", "P", "Ga", "Ga", "Ga", "Ga", "Ga", "Ga", "As", "As", "As", "As", "As", "As", "Ga", "Ga", "Ga", "Ga", "Ga", "Ga", "P", "P", "P", "P", "P", "P", "Ga", "Ga", "Ga", "Ga", "Ga", "Ga", "As", "As", "As", "As", "As", "As", "Ga", "Ga", "Ga", "Ga", "Ga", "Ga", "Be", "Be", "Be", "Be", "Be", "Be", "Be", "Be", "Be", "Be", "Be", "Be", "Be", "Be", "Be", "Be", "Be", "Be", "Be", "Be", "Be", "Be", "Be", "Be", "Be", "Be", "Be", "Be", "Be", "Be", "Be", "Be", "Be", "Be", "Be", "Be", "Be", "Be", "Be", "Be", "Be", "Be", "Be", "Be", "Be", "Be", "Be", "Be", "Be", "Be", "Be", "Be", "Be", "Be", "Be", "Be", "Be", "Be", "Be", "Be", "Be", "Be", "Be", "Be", "Be", "Be", "Be", "Be", "Be", "Be", "Be", "Be", "Be", "Be", "Be", "Be", "Be", "Be", "Be", "Be", "Be", "Be", "Be", "Be", "Be", "Be", "Be", "Be", "Be", "Be", "Be", "Be", "Be", "Be", "Be", "Be", "Be", "Be", "Be", "Be", "Be", "Be", "Be", "Be", "Be", "Be", "Be", "Be", "Be", "Be", "Be", "Be", "Be", "Be", "Be", "Be", "Be", "Be", "Be", "Be", "Be", "Be", "Be", "Be", "Be", "Be", "Be", "Be", "Be", "Be", "Be", "Be"], "cartesian_positions_angstrom": [[-2.828, 1.88, -15.071], [-10.857, 2.584, -15.073], [-6.049, 6.879, -15.056], [-7.656, 5.468, -15.072], [-3.368, 4.022, -15.054], [-8.2, 7.6, -15.056], [-11.413, 4.743, -15.061], [-9.8, 6.164, -15.047], [-6.587, 1.167, -15.051], [-3.897, 6.175, -15.062], [-0.15, 6.881, -15.053], [-4.449, 0.457, -15.058], [-7.112, 3.303, -15.054], [-0.686, 1.17, -15.053], [-2.298, 7.589, -15.05], [-1.24, 3.312, -15.041], [-1.761, 5.449, -15.03], [-4.979, 2.603, -15.033], [-9.284, 4.02, -15.048], [-5.522, 4.737, -15.038], [-8.72, 1.888, -15.04], [-10.338, 0.44, -15.042], [0.058, 3.475, -13.353], [-8.01, 4.247, -13.356], [-3.166, 0.653, -13.292], [-6.906, 7.793, -13.276], [-3.69, 2.77, -13.298], [-4.258, 4.956, -13.304], [-4.787, 7.067, -13.28], [-11.21, 1.361, -13.267], [-8.53, 6.358, -13.257], [-10.667, 7.063, -13.229], [-1.045, 7.791, -13.261], [-0.496, 5.65, -13.249], [-1.563, 2.067, -13.22], [-6.402, 5.653, -13.22], [-7.451, 2.07, -13.241], [-2.647, 6.366, -13.209], [-5.321, 1.362, -13.212], [-10.147, 4.928, -13.179], [-9.086, 0.665, -13.223], [-9.596, 2.795, -13.175], [-2.097, 4.217, -13.117], [-5.845, 3.514, -13.124], [-3.935, 3.906, -11.261], [-3.93, 7.833, -11.241], [-11.714, 0.118, -11.235], [-0.069, 4.084, -11.252], [-7.804, 3.768, -11.244], [-7.93, 7.73, -11.231], [-11.789, 2.082, -9.769], [-3.929, 1.946, -9.769], [-3.939, 5.872, -9.764], [-7.87, 5.772, -9.761], [-11.791, 6.006, -9.743], [-7.868, 1.844, -9.741], [-1.962, 1.984, -8.305], [-5.903, 5.866, -8.299], [-1.975, 5.923, -8.295], [-9.838, 1.974, -8.292], [-5.89, 1.927, -8.296], [-9.823, 5.886, -8.291], [-9.827, 7.861, -6.955], [-9.826, 3.929, -6.944], [-5.894, 7.832, -6.95], [-5.896, 3.903, -6.955], [-1.968, 7.882, -6.952], [-1.965, 3.947, -6.957], [-7.861, 7.862, -5.61], [-7.861, 3.931, -5.61], [-3.93, 7.862, -5.61], [-3.93, 3.931, -5.61], [0.0, 0.0, -5.61], [0.0, 3.931, -5.61], [-7.861, 1.965, -4.171], [-7.861, 5.896, -4.171], [-3.93, 1.965, -4.171], [-3.93, 5.896, -4.171], [-11.791, 1.965, -4.171], [-11.791, 5.896, -4.171], [-9.826, 1.965, -2.731], [-9.826, 5.896, -2.731], [-5.896, 1.965, -2.731], [-5.896, 5.896, -2.731], [-1.965, 1.965, -2.731], [-1.965, 5.896, -2.731], [-9.826, 7.862, -1.39], [-9.826, 3.931, -1.39], [-5.896, 7.862, -1.39], [-5.896, 3.931, -1.39], [-1.965, 7.862, -1.39], [-1.965, 3.931, -1.39], [-7.861, 7.862, -0.048], [-7.861, 3.931, -0.048], [-3.93, 7.862, -0.048], [-3.93, 3.931, -0.048], [0.0, 0.0, -0.048], [0.0, 3.931, -0.048], [-7.861, 1.965, 1.39], [-7.861, 5.896, 1.39], [-3.93, 1.965, 1.39], [-3.93, 5.896, 1.39], [-11.791, 1.965, 1.39], [-11.791, 5.896, 1.39], [-9.826, 1.965, 2.83], [-9.826, 5.896, 2.83], [-5.896, 1.965, 2.83], [-5.896, 5.896, 2.83], [-1.965, 1.965, 2.83], [-1.965, 5.896, 2.83], [-9.826, 7.862, 4.172], [-9.826, 3.931, 4.172], [-5.896, 7.862, 4.172], [-5.896, 3.931, 4.172], [-1.965, 7.862, 4.172], [-1.965, 3.931, 4.172], [-7.861, 7.862, 5.513], [-7.861, 3.931, 5.513], [-3.93, 7.862, 5.513], [-3.93, 3.931, 5.513], [0.0, 0.0, 5.513], [0.0, 3.931, 5.513], [-7.874, 1.966, 6.95], [-7.854, 5.895, 6.951], [-3.942, 1.965, 6.95], [-3.924, 5.897, 6.951], [-11.804, 1.964, 6.95], [-11.786, 5.896, 6.951], [-5.911, 1.968, 8.39], [-9.842, 1.965, 8.391], [-5.887, 5.897, 8.393], [-9.818, 5.89, 8.391], [-1.98, 1.96, 8.392], [-1.958, 5.901, 8.393], [-1.973, 3.93, 9.723], [-9.828, 7.858, 9.725], [-5.893, 3.931, 9.733], [-5.907, 0.004, 9.73], [-9.84, 3.927, 9.734], [-1.967, 7.861, 9.74], [-7.865, 3.927, 11.064], [-0.023, 3.934, 11.078], [-3.947, 0.006, 11.073], [-11.782, 7.857, 11.079], [-3.925, 3.928, 11.08], [-7.871, 7.861, 11.078], [-7.989, 5.886, 12.527], [-4.063, 5.899, 12.529], [-11.681, 1.967, 12.533], [-7.757, 1.969, 12.533], [-0.14, 5.896, 12.541], [-3.812, 1.963, 12.542], [-6.054, 5.84, 14.013], [-9.982, 5.827, 14.011], [-5.763, 1.981, 14.012], [-9.696, 2.044, 14.021], [-2.143, 6.0, 14.03], [-1.816, 1.855, 14.033], [-2.034, 7.867, 15.871], [-9.005, 4.281, 15.922], [-6.854, 3.578, 15.918], [-3.101, 4.304, 15.941], [-0.974, 3.571, 15.94], [-10.074, 0.706, 15.982], [-7.933, 7.864, 15.975], [-4.189, 0.723, 15.982], [-11.675, 7.137, 15.976], [-5.793, 7.168, 15.982], [-3.655, 6.446, 16.016], [-11.155, 5.001, 16.021], [-5.227, 4.997, 16.037], [-0.422, 1.424, 16.03], [-10.638, 2.864, 16.03], [-7.405, 5.727, 16.036], [-4.715, 2.874, 16.019], [-8.461, 2.148, 16.052], [-6.342, 1.429, 16.094], [-2.604, 2.168, 16.101], [-9.522, 6.446, 16.094], [-1.461, 5.704, 16.111], [-5.615, 3.762, 17.797], [-0.786, 0.181, 17.786], [-1.856, 4.464, 17.806], [-9.364, 3.048, 17.81], [-7.745, 4.475, 17.793], [-2.921, 0.894, 17.8], [-8.819, 0.904, 17.81], [-3.983, 5.2, 17.815], [-9.89, 5.182, 17.816], [-10.435, 7.341, 17.819], [-4.533, 7.336, 17.805], [-6.678, 0.185, 17.816], [-10.96, 1.615, 17.822], [-2.396, 6.622, 17.82], [-5.058, 1.622, 17.825], [-11.506, 3.762, 17.814], [-1.31, 2.328, 17.828], [-6.141, 5.905, 17.825], [-0.224, 5.91, 17.835], [-8.268, 6.621, 17.832], [-7.213, 2.342, 17.833], [-3.466, 3.059, 17.834], [-4.181, 0.713, 19.602], [-3.651, 6.433, 19.608], [-3.114, 4.292, 19.604], [-2.578, 2.144, 19.613], [-6.33, 1.431, 19.613], [-5.789, 7.148, 19.603], [-5.25, 5.003, 19.604], [-4.718, 2.858, 19.607], [-7.935, 7.86, 19.606], [-7.401, 5.717, 19.611], [-6.865, 3.576, 19.599], [-10.078, 0.717, 19.604], [-9.541, 6.43, 19.612], [-9.002, 4.287, 19.596], [-8.469, 2.142, 19.612], [-0.429, 1.426, 19.608], [-11.688, 7.146, 19.605], [-11.153, 5.003, 19.609], [-10.617, 2.858, 19.605], [-2.038, 7.864, 19.592], [-1.501, 5.715, 19.613], [-0.965, 3.571, 19.6], [-4.532, 7.334, 21.394], [-3.997, 5.192, 21.397], [-3.463, 3.046, 21.401], [-2.928, 0.903, 21.393], [-6.68, 0.187, 21.399], [-6.143, 5.904, 21.397], [-5.604, 3.76, 21.392], [-5.069, 1.616, 21.399], [-8.284, 6.619, 21.399], [-7.75, 4.476, 21.392], [-7.215, 2.332, 21.4], [-10.431, 7.333, 21.399], [-9.894, 5.19, 21.395], [-9.356, 3.044, 21.394], [-8.82, 0.903, 21.396], [-0.78, 0.188, 21.389], [-0.246, 5.905, 21.401], [-11.502, 3.76, 21.396], [-10.967, 1.618, 21.399], [-2.392, 6.618, 21.396], [-1.854, 4.475, 21.395], [-1.317, 2.329, 21.399], [-4.186, 0.714, 23.184], [-3.649, 6.432, 23.183], [-3.115, 4.287, 23.188], [-2.577, 2.144, 23.188], [-6.33, 1.429, 23.19], [-5.792, 7.145, 23.187], [-5.257, 5.002, 23.183], [-4.72, 2.857, 23.185], [-7.938, 7.86, 23.187], [-7.401, 5.718, 23.184], [-6.866, 3.572, 23.184], [-10.082, 0.715, 23.187], [-9.543, 6.43, 23.19], [-9.008, 4.289, 23.181], [-8.472, 2.144, 23.185], [-0.434, 1.429, 23.182], [-11.689, 7.146, 23.186], [-11.154, 5.002, 23.185], [-10.617, 2.858, 23.185], [-2.042, 7.862, 23.182], [-1.505, 5.717, 23.188], [-0.968, 3.572, 23.184], [-4.533, 7.333, 24.971], [-3.998, 5.189, 24.972], [-3.462, 3.045, 24.979], [-2.929, 0.903, 24.978], [-6.68, 0.189, 24.989], [-6.142, 5.904, 24.975], [-5.605, 3.762, 24.976], [-5.074, 1.616, 24.976], [-8.286, 6.619, 24.971], [-7.751, 4.476, 24.974], [-7.213, 2.33, 24.977], [-10.428, 7.336, 24.988], [-9.898, 5.194, 24.977], [-9.356, 3.046, 24.972], [-8.826, 0.905, 24.972], [-0.784, 0.19, 24.971], [-0.247, 5.903, 24.975], [-11.502, 3.763, 24.978], [-10.967, 1.617, 24.974], [-2.387, 6.619, 24.976], [-1.857, 4.48, 24.979], [-1.32, 2.331, 24.971]]}}], "notes_on_the_results": {"notes": ["in cell 3 the two interfaces together are rich in the semiconductor's anions, as the search could choose among a face's endings and add atoms; a real contact with fewer to draw on could have another barrier", "the search could add or remove atoms at the chemical potentials given, as if from a reservoir, and the interface energy includes what that gained; had the two crystals been their only source, with pure elements left over or the alloy's proportions shifted, the same cells would give 1.80 J/m², or less if those elements reacted in turn", "along (001) this ordered alloy is a stack of pure planes, and the search tried only three of each face's four endings, so which parent compound's layer meets the contact, and a surplus of up to a plane, may come from that limit or from only a slight preference"]}, "run_times": ["structure search with the learned potential PET-MAD, 5 runs (190 to 290 atoms): 1,126 to 1,514 s each on 16 vCPUs (AMD EPYC, Intel Xeon).", "r²SCAN relaxation in our DFT code, 4 runs (190 to 290 atoms): 136 to 278 s each on 16 vCPUs (AMD EPYC).", "r²SCAN single point in our DFT code (274 atoms): 1,191 s on 60 vCPUs (Intel Xeon).", "r²SCAN single point in our DFT code, 2 runs (190 to 246 atoms): 195 to 201 s each on 16 vCPUs (AMD EPYC).", "r²SCAN single point in our DFT code (290 atoms): 652 s on 60 vCPUs (Intel Xeon)."]}